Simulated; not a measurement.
{"material": "Cl in Ta at 900 K", "family": "solutes at the grain boundaries of liners, plugs and other chip metals", "design": {"metal": "Ta", "solute": "Cl", "kelvin": 900}, "subject": "A solute's segregation to high-angle grain boundaries of a metal", "method": "The DFT code: r²SCAN with PAW at 420 eV and Gaussian smearing of 0.2 eV, extrapolated to none, with spin where the host is Co, and a starting spin on solutes that may keep one. One solute lies in a crystal of 96 to 128 atoms, or at one of three high-angle boundaries in a periodic bicrystal of 80 to 112. The learned potential PET-OMat (or PET-MAD, for Ti, and for O and F in Co, Mo and W) picks up to four sites at each, and DFT relaxes them. The boundaries' widths, the harmonic vibrations and the thermal expansion come from such a potential. White and Coghlan's isotherm combines the sites. Each energy is corrected, from DFT's stress, for the strain that the cell would release if the grain could swell or the boundary widen. The boundary's stiffness is the potential's.", "check_against_measurements": {"summary": "No usable free energy of one solute was found measured in any of these metals, so the checks are on others. On fourteen pairs in Cu, Ni, Al, Pt and Nb, the change between two solutes was 0.28 eV off, against 0.46 for predicting no change, and on ten in Fe it was 0.55 against 0.35, mostly since P and S were 1.1 and 0.7 eV too strong, with nearly every large change in the right direction. The measured values were about 0.6 of ours, so the error grows with the strength. Four pairs in hcp metals were checked, which is too few for a verdict. Ca and Y in Mg (−0.37 and −0.25 eV) were near the −0.32 and −0.27 that we derived from single boundaries' profiles (Mouhib 2024, whose own value from the peak is about −0.16, and Robson 2016). Co and Cr in Zr were too strong by 1.2 and 0.5 eV, against tracer diffusion's −0.07 and 0 (Corvalán Moya 2007), and the cause is unchecked. In an as-grown Ru film, which needn't be at equilibrium, one impurity that segregates in our calculation wasn't enriched at the boundaries (Wang and co-workers). Nothing checks the deepest site or the added volume, and the clean boundaries' energies, which the reports print, failed a check against hot metals, by threefold in W and Mo.", "properties": {"free energy of segregation to the boundaries": {"bar": "unchecked", "least_change_taken_as_resolved": "0.7 eV"}}, "failed": {"a clean boundary's energy": "an error in a change of 0.60 in the logarithm, against a bar of 0.30 and 0.50 for predicting no change"}}, "limits": "Three ordered boundaries stand for a polycrystal's. The sites fill independently, so solutes neither attract nor repel one another, beyond their own images 5 to 10 Å away. Whether the solute would dissolve or precipitate isn't tested. A site is set aside if the boundary rebuilds around it and stays so without the solute. In the small cell one grain can slide about 1 Å towards a solute. Such sites are kept, and their number is rough. A solute with no preference comes out near −0.05 eV, since the sites that are counted can make several monolayers. The boundaries in Ti, hcp Co and Au include twins or other boundaries of low energy, since some that are more general rebuild in the potential. r²SCAN in the DFT code gives hcp Co a fault of −75 mJ/m², against a measured 27 (Korner 1983), and magnetises Pd, which is held nonmagnetic here. The causes are unchecked. A solute with spin starts from one state in each cell, and no lower one is sought. In test cells of non-magnetic metals, of which only Cu's had a grain boundary, other starts lowered none by more than 0.13 eV, except Co in Au (0.7 eV). At the twist boundaries of Ti and hcp Co, the k-mesh lacks some of the cell's symmetry along its long axis, which the DFT code may warn of. The effect wasn't measured.", "values": [{"property": "volume that one dissolved atom adds", "value": 18.132, "unit": "Å³"}, {"property": "free energy of segregation to the boundaries", "value": -3.09, "unit": "eV"}, {"property": "segregation energy at the deepest site that was calculated", "value": -2.806, "unit": "eV"}], "free_energy_of_segregation_eV_by_kelvin": {"400": -3.0, "500": -3.029, "600": -3.049, "700": -3.065, "800": -3.078, "900": -3.09}, "report": "Ta is bcc here, with a = 3.305 Å and a bulk modulus of 202 GPa.\nIn the grain, Cl (interstitial, 6 neighbours at 2.23–2.41 Å and the next at 3.72) changes the volume by +18.13 Å³, or +100% of one Ta atom's. The learned potential PET-OMat relaxed that cell, and r²SCAN relaxed it further.\nAnother site there (in place of one Ta, 5 neighbours at 2.51–2.53 Å and the next at 3.45) is 0.21 eV higher.\nThe energy to move one Cl from the grain to each site, without vibrations, so that a negative one attracts it. The learned potential PET-OMat picked and first relaxed these sites, and r²SCAN in the DFT code relaxed them further wherever its forces asked for that. A site's number names a place in that clean boundary, and is the same for every solute in this metal. Its count can take in other sites that are nearly alike.\n  Σ11(332) tilt, clean 1.24 J/m² at 0 K:\n    -0.88 eV, counted as 7.8 sites/nm² (in place of one Ta, 0.6 Å from site 1, with like sites only 3.05 Å apart, 7 neighbours at 2.54–2.73 Å and the next at 3.40)\n    -0.77 eV, counted as 15.6 sites/nm² (interstitial, with the grains slid, 6 neighbours at 2.37–2.51 Å and the next at 3.26)\n    -0.77 eV, counted as 7.8 sites/nm² (in place of one Ta, 0.6 Å from site 3, 6 neighbours at 2.47–2.62 Å and the next at 3.40)\n  Σ5(310) tilt, clean 1.55 J/m² at 0 K:\n    -2.81 eV, counted as 11.6 sites/nm² (interstitial, with the grains slid, 8 neighbours at 2.47–2.61 Å and the next at 3.45)\n    -2.10 eV, counted as 11.6 sites/nm² (interstitial, with like sites only 2.93 Å apart, 8 neighbours at 2.43–2.80 Å and the next at 3.67)\n  Σ5(210) tilt, clean 1.50 J/m² at 0 K:\n    -1.93 eV, counted as 4.1 sites/nm² (interstitial, 8 neighbours at 2.48–2.52 Å and the next at 3.32)\n    -1.59 eV, counted as 4.1 sites/nm² (interstitial, 6 neighbours at 2.41–2.67 Å and the next at 3.25)\n    -1.50 eV, counted as 2.0 sites/nm² (interstitial, with the grains slid, 6 neighbours at 2.42–2.61 Å and the next at 3.19)\n    -1.23 eV, counted as 8.2 sites/nm² (in place of one Ta, 0.7 Å from site 3, with like sites only 2.63 Å apart, 6 neighbours at 2.55–2.66 Å and the next at 3.47)\n    Sites set aside, since the metal stayed rebuilt in the potential once the solute was gone: 1.\nTo the three boundaries together, at 900 K and a quarter of a monolayer, the free energy of segregation is -3.09 eV. It would be -2.51 without the vibrations and thermal expansion, which are the learned potential's, on the structures that it relaxed.", "cells": [{"cell": "clean grain", "k_mesh": [4, 4, 4], "energy_eV": -1272872.4726593425, "stress_GPa": [[-0.051, 0.0, -0.0], [0.0, -0.051, 0.0], [-0.0, 0.0, -0.051]], "total_site_moment_bohr_magnetons": 0.0, "start_made_by": "the ideal lattice", "start_angstrom": {"symbols": ["Ta", "Ta", "Ta", "Ta", "Ta", "Ta", "Ta", "Ta", "Ta", "Ta", "Ta", "Ta", "Ta", "Ta", "Ta", "Ta", "Ta", "Ta", "Ta", "Ta", "Ta", "Ta", "Ta", "Ta", "Ta", "Ta", "Ta", "Ta", "Ta", "Ta", "Ta", "Ta", "Ta", "Ta", "Ta", "Ta", "Ta", "Ta", "Ta", "Ta", "Ta", "Ta", "Ta", "Ta", "Ta", "Ta", "Ta", "Ta", "Ta", "Ta", "Ta", "Ta", "Ta", "Ta", "Ta", "Ta", "Ta", "Ta", "Ta", "Ta", "Ta", "Ta", "Ta", "Ta", "Ta", "Ta", "Ta", "Ta", "Ta", "Ta", "Ta", "Ta", "Ta", "Ta", "Ta", "Ta", "Ta", "Ta", "Ta", "Ta", "Ta", "Ta", "Ta", "Ta", "Ta", "Ta", "Ta", "Ta", "Ta", "Ta", "Ta", "Ta", "Ta", "Ta", "Ta", "Ta", "Ta", "Ta", "Ta", "Ta", "Ta", "Ta", "Ta", "Ta", "Ta", "Ta", "Ta", "Ta", "Ta", "Ta", "Ta", "Ta", "Ta", "Ta", "Ta", "Ta", "Ta", "Ta", "Ta", "Ta", "Ta", "Ta", "Ta", "Ta", "Ta", "Ta", "Ta", "Ta"], "cell": [[13.2208, 0.0, 0.0], [0.0, 13.2208, 0.0], [0.0, 0.0, 13.2208]], "positions": [[0.0, 0.0, 0.0], [1.6526, 1.6526, 1.6526], [0.0, 0.0, 3.3052], [1.6526, 1.6526, 4.9578], [0.0, 0.0, 6.6104], [1.6526, 1.6526, 8.263], [0.0, 0.0, 9.9156], [1.6526, 1.6526, 11.5682], [0.0, 3.3052, 0.0], [1.6526, 4.9578, 1.6526], [0.0, 3.3052, 3.3052], [1.6526, 4.9578, 4.9578], [0.0, 3.3052, 6.6104], [1.6526, 4.9578, 8.263], [0.0, 3.3052, 9.9156], [1.6526, 4.9578, 11.5682], [0.0, 6.6104, 0.0], [1.6526, 8.263, 1.6526], [0.0, 6.6104, 3.3052], [1.6526, 8.263, 4.9578], [0.0, 6.6104, 6.6104], [1.6526, 8.263, 8.263], [0.0, 6.6104, 9.9156], [1.6526, 8.263, 11.5682], [0.0, 9.9156, 0.0], [1.6526, 11.5682, 1.6526], [0.0, 9.9156, 3.3052], [1.6526, 11.5682, 4.9578], [0.0, 9.9156, 6.6104], [1.6526, 11.5682, 8.263], [0.0, 9.9156, 9.9156], [1.6526, 11.5682, 11.5682], [3.3052, 0.0, 0.0], [4.9578, 1.6526, 1.6526], [3.3052, 0.0, 3.3052], [4.9578, 1.6526, 4.9578], [3.3052, 0.0, 6.6104], [4.9578, 1.6526, 8.263], [3.3052, 0.0, 9.9156], [4.9578, 1.6526, 11.5682], [3.3052, 3.3052, 0.0], [4.9578, 4.9578, 1.6526], [3.3052, 3.3052, 3.3052], [4.9578, 4.9578, 4.9578], [3.3052, 3.3052, 6.6104], [4.9578, 4.9578, 8.263], [3.3052, 3.3052, 9.9156], [4.9578, 4.9578, 11.5682], [3.3052, 6.6104, 0.0], [4.9578, 8.263, 1.6526], [3.3052, 6.6104, 3.3052], [4.9578, 8.263, 4.9578], [3.3052, 6.6104, 6.6104], [4.9578, 8.263, 8.263], [3.3052, 6.6104, 9.9156], [4.9578, 8.263, 11.5682], [3.3052, 9.9156, 0.0], [4.9578, 11.5682, 1.6526], [3.3052, 9.9156, 3.3052], [4.9578, 11.5682, 4.9578], [3.3052, 9.9156, 6.6104], [4.9578, 11.5682, 8.263], [3.3052, 9.9156, 9.9156], [4.9578, 11.5682, 11.5682], [6.6104, 0.0, 0.0], [8.263, 1.6526, 1.6526], [6.6104, 0.0, 3.3052], [8.263, 1.6526, 4.9578], [6.6104, 0.0, 6.6104], [8.263, 1.6526, 8.263], [6.6104, 0.0, 9.9156], [8.263, 1.6526, 11.5682], [6.6104, 3.3052, 0.0], [8.263, 4.9578, 1.6526], [6.6104, 3.3052, 3.3052], [8.263, 4.9578, 4.9578], [6.6104, 3.3052, 6.6104], [8.263, 4.9578, 8.263], [6.6104, 3.3052, 9.9156], [8.263, 4.9578, 11.5682], [6.6104, 6.6104, 0.0], [8.263, 8.263, 1.6526], [6.6104, 6.6104, 3.3052], [8.263, 8.263, 4.9578], [6.6104, 6.6104, 6.6104], [8.263, 8.263, 8.263], [6.6104, 6.6104, 9.9156], [8.263, 8.263, 11.5682], [6.6104, 9.9156, 0.0], [8.263, 11.5682, 1.6526], [6.6104, 9.9156, 3.3052], [8.263, 11.5682, 4.9578], [6.6104, 9.9156, 6.6104], [8.263, 11.5682, 8.263], [6.6104, 9.9156, 9.9156], [8.263, 11.5682, 11.5682], [9.9156, 0.0, 0.0], [11.5682, 1.6526, 1.6526], [9.9156, 0.0, 3.3052], [11.5682, 1.6526, 4.9578], [9.9156, 0.0, 6.6104], [11.5682, 1.6526, 8.263], [9.9156, 0.0, 9.9156], [11.5682, 1.6526, 11.5682], [9.9156, 3.3052, 0.0], [11.5682, 4.9578, 1.6526], [9.9156, 3.3052, 3.3052], [11.5682, 4.9578, 4.9578], [9.9156, 3.3052, 6.6104], [11.5682, 4.9578, 8.263], [9.9156, 3.3052, 9.9156], [11.5682, 4.9578, 11.5682], [9.9156, 6.6104, 0.0], [11.5682, 8.263, 1.6526], [9.9156, 6.6104, 3.3052], [11.5682, 8.263, 4.9578], [9.9156, 6.6104, 6.6104], [11.5682, 8.263, 8.263], [9.9156, 6.6104, 9.9156], [11.5682, 8.263, 11.5682], [9.9156, 9.9156, 0.0], [11.5682, 11.5682, 1.6526], [9.9156, 9.9156, 3.3052], [11.5682, 11.5682, 4.9578], [9.9156, 9.9156, 6.6104], [11.5682, 11.5682, 8.263], [9.9156, 9.9156, 9.9156], [11.5682, 11.5682, 11.5682]]}, "relaxed_by_dft_angstrom": {"symbols": ["Ta", "Ta", "Ta", "Ta", "Ta", "Ta", "Ta", "Ta", "Ta", "Ta", "Ta", "Ta", "Ta", "Ta", "Ta", "Ta", "Ta", "Ta", "Ta", "Ta", "Ta", "Ta", "Ta", "Ta", "Ta", "Ta", "Ta", "Ta", "Ta", "Ta", "Ta", "Ta", "Ta", "Ta", "Ta", "Ta", "Ta", "Ta", "Ta", "Ta", "Ta", "Ta", "Ta", "Ta", "Ta", "Ta", "Ta", "Ta", "Ta", "Ta", "Ta", "Ta", "Ta", "Ta", "Ta", "Ta", "Ta", "Ta", "Ta", "Ta", "Ta", "Ta", "Ta", "Ta", "Ta", "Ta", "Ta", "Ta", "Ta", "Ta", "Ta", "Ta", "Ta", "Ta", "Ta", "Ta", "Ta", "Ta", "Ta", "Ta", "Ta", "Ta", "Ta", "Ta", "Ta", "Ta", "Ta", "Ta", "Ta", "Ta", "Ta", "Ta", "Ta", "Ta", "Ta", "Ta", "Ta", "Ta", "Ta", "Ta", "Ta", "Ta", "Ta", "Ta", "Ta", "Ta", "Ta", "Ta", "Ta", "Ta", "Ta", "Ta", "Ta", "Ta", "Ta", "Ta", "Ta", "Ta", "Ta", "Ta", "Ta", "Ta", "Ta", "Ta", "Ta", "Ta", "Ta", "Ta"], "cell": [[13.2208, 0.0, 0.0], [0.0, 13.2208, 0.0], [0.0, 0.0, 13.2208]], "positions": [[-0.0, -0.0, -0.0], [1.6526, 1.6526, 1.6526], [-0.0, -0.0, 3.3052], [1.6526, 1.6526, 4.9578], [-0.0, -0.0, 6.6104], [1.6526, 1.6526, 8.263], [-0.0, -0.0, 9.9156], [1.6526, 1.6526, 11.5682], [-0.0, 3.3052, -0.0], [1.6526, 4.9578, 1.6526], [-0.0, 3.3052, 3.3052], [1.6526, 4.9578, 4.9578], [-0.0, 3.3052, 6.6104], [1.6526, 4.9578, 8.263], [-0.0, 3.3052, 9.9156], [1.6526, 4.9578, 11.5682], [-0.0, 6.6104, -0.0], [1.6526, 8.263, 1.6526], [-0.0, 6.6104, 3.3052], [1.6526, 8.263, 4.9578], [-0.0, 6.6104, 6.6104], [1.6526, 8.263, 8.263], [-0.0, 6.6104, 9.9156], [1.6526, 8.263, 11.5682], [-0.0, 9.9156, -0.0], [1.6526, 11.5682, 1.6526], [-0.0, 9.9156, 3.3052], [1.6526, 11.5682, 4.9578], [-0.0, 9.9156, 6.6104], [1.6526, 11.5682, 8.263], [-0.0, 9.9156, 9.9156], [1.6526, 11.5682, 11.5682], [3.3052, -0.0, -0.0], [4.9578, 1.6526, 1.6526], [3.3052, -0.0, 3.3052], [4.9578, 1.6526, 4.9578], [3.3052, -0.0, 6.6104], [4.9578, 1.6526, 8.263], [3.3052, -0.0, 9.9156], [4.9578, 1.6526, 11.5682], [3.3052, 3.3052, -0.0], [4.9578, 4.9578, 1.6526], [3.3052, 3.3052, 3.3052], [4.9578, 4.9578, 4.9578], [3.3052, 3.3052, 6.6104], [4.9578, 4.9578, 8.263], [3.3052, 3.3052, 9.9156], [4.9578, 4.9578, 11.5682], [3.3052, 6.6104, -0.0], [4.9578, 8.263, 1.6526], [3.3052, 6.6104, 3.3052], [4.9578, 8.263, 4.9578], [3.3052, 6.6104, 6.6104], [4.9578, 8.263, 8.263], [3.3052, 6.6104, 9.9156], [4.9578, 8.263, 11.5682], [3.3052, 9.9156, -0.0], [4.9578, 11.5682, 1.6526], [3.3052, 9.9156, 3.3052], [4.9578, 11.5682, 4.9578], [3.3052, 9.9156, 6.6104], [4.9578, 11.5682, 8.263], [3.3052, 9.9156, 9.9156], [4.9578, 11.5682, 11.5682], [6.6104, -0.0, -0.0], [8.263, 1.6526, 1.6526], [6.6104, -0.0, 3.3052], [8.263, 1.6526, 4.9578], [6.6104, -0.0, 6.6104], [8.263, 1.6526, 8.263], [6.6104, -0.0, 9.9156], [8.263, 1.6526, 11.5682], [6.6104, 3.3052, -0.0], [8.263, 4.9578, 1.6526], [6.6104, 3.3052, 3.3052], [8.263, 4.9578, 4.9578], [6.6104, 3.3052, 6.6104], [8.263, 4.9578, 8.263], [6.6104, 3.3052, 9.9156], [8.263, 4.9578, 11.5682], [6.6104, 6.6104, -0.0], [8.263, 8.263, 1.6526], [6.6104, 6.6104, 3.3052], [8.263, 8.263, 4.9578], [6.6104, 6.6104, 6.6104], [8.263, 8.263, 8.263], [6.6104, 6.6104, 9.9156], [8.263, 8.263, 11.5682], [6.6104, 9.9156, -0.0], [8.263, 11.5682, 1.6526], [6.6104, 9.9156, 3.3052], [8.263, 11.5682, 4.9578], [6.6104, 9.9156, 6.6104], [8.263, 11.5682, 8.263], [6.6104, 9.9156, 9.9156], [8.263, 11.5682, 11.5682], [9.9156, -0.0, -0.0], [11.5682, 1.6526, 1.6526], [9.9156, -0.0, 3.3052], [11.5682, 1.6526, 4.9578], [9.9156, -0.0, 6.6104], [11.5682, 1.6526, 8.263], [9.9156, -0.0, 9.9156], [11.5682, 1.6526, 11.5682], [9.9156, 3.3052, -0.0], [11.5682, 4.9578, 1.6526], [9.9156, 3.3052, 3.3052], [11.5682, 4.9578, 4.9578], [9.9156, 3.3052, 6.6104], [11.5682, 4.9578, 8.263], [9.9156, 3.3052, 9.9156], [11.5682, 4.9578, 11.5682], [9.9156, 6.6104, -0.0], [11.5682, 8.263, 1.6526], [9.9156, 6.6104, 3.3052], [11.5682, 8.263, 4.9578], [9.9156, 6.6104, 6.6104], [11.5682, 8.263, 8.263], [9.9156, 6.6104, 9.9156], [11.5682, 8.263, 11.5682], [9.9156, 9.9156, -0.0], [11.5682, 11.5682, 1.6526], [9.9156, 9.9156, 3.3052], [11.5682, 11.5682, 4.9578], [9.9156, 9.9156, 6.6104], [11.5682, 11.5682, 8.263], [9.9156, 9.9156, 9.9156], [11.5682, 11.5682, 11.5682]]}}, {"cell": "grain with one Cl", "site": "interstitial, 6 neighbours at 2.23–2.41 Å and the next at 3.72", "energy_from_the_grain_eV": 0.0, "k_mesh": [4, 4, 4], "energy_eV": -1273954.608940806, "stress_GPa": [[-2.0429, -0.0, -0.0], [-0.0, -1.4361, -0.0], [-0.0, -0.0, -1.4361]], "total_site_moment_bohr_magnetons": 0.0, "start_made_by": "relaxation in the learned potential PET-OMat", "start_angstrom": {"symbols": ["Ta", "Ta", "Ta", "Ta", "Ta", "Ta", "Ta", "Ta", "Ta", "Ta", "Ta", "Ta", "Ta", "Ta", "Ta", "Ta", "Ta", "Ta", "Ta", "Ta", "Ta", "Ta", "Ta", "Ta", "Ta", "Ta", "Ta", "Ta", "Ta", "Ta", "Ta", "Ta", "Ta", "Ta", "Ta", "Ta", "Ta", "Ta", "Ta", "Ta", "Ta", "Ta", "Ta", "Ta", "Ta", "Ta", "Ta", "Ta", "Ta", "Ta", "Ta", "Ta", "Ta", "Ta", "Ta", "Ta", "Ta", "Ta", "Ta", "Ta", "Ta", "Ta", "Ta", "Ta", "Ta", "Ta", "Ta", "Ta", "Ta", "Ta", "Ta", "Ta", "Ta", "Ta", "Ta", "Ta", "Ta", "Ta", "Ta", "Ta", "Ta", "Ta", "Ta", "Ta", "Ta", "Ta", "Ta", "Ta", "Ta", "Ta", "Ta", "Ta", "Ta", "Ta", "Ta", "Ta", "Ta", "Ta", "Ta", "Ta", "Ta", "Ta", "Ta", "Ta", "Ta", "Ta", "Ta", "Ta", "Ta", "Ta", "Ta", "Ta", "Ta", "Ta", "Ta", "Ta", "Ta", "Ta", "Ta", "Ta", "Ta", "Ta", "Ta", "Ta", "Ta", "Ta", "Ta", "Ta", "Cl"], "cell": [[13.2208, 0.0, 0.0], [0.0, 13.2208, 0.0], [0.0, 0.0, 13.2208]], "positions": [[-0.578049, 0.001288, 0.004482], [1.653245, 1.71551, 1.718704], [-0.034603, 0.001288, 3.320914], [1.653245, 1.650238, 4.949272], [0.01224, 0.001288, 6.614882], [1.653245, 1.650238, 8.280491], [-0.034603, 0.001288, 9.908849], [1.653245, 1.71551, 11.511059], [-0.034603, 3.317721, 0.004482], [1.653245, 4.946078, 1.653432], [0.003471, 3.325242, 3.328436], [1.653245, 4.965219, 4.968413], [0.011102, 3.302764, 6.614882], [1.653245, 4.965219, 8.26135], [0.003471, 3.325242, 9.901327], [1.653245, 4.946078, 11.576331], [0.01224, 6.611688, 0.004482], [1.653245, 8.277297, 1.653432], [0.011102, 6.611688, 3.305958], [1.653245, 8.258156, 4.968413], [0.001762, 6.611688, 6.614882], [1.653245, 8.258156, 8.26135], [0.011102, 6.611688, 9.923805], [1.653245, 8.277297, 11.576331], [-0.034603, 9.905655, 0.004482], [1.653245, 11.507865, 1.718704], [0.003471, 9.898133, 3.328436], [1.653245, 11.573137, 4.949272], [0.011102, 9.920612, 6.614882], [1.653245, 11.573137, 8.280491], [0.003471, 9.898133, 9.901327], [1.653245, 11.507865, 11.511059], [3.884539, 0.001288, 0.004482], [5.050735, 1.723708, 1.726902], [3.341093, 0.001288, 3.320914], [4.952698, 1.650198, 4.976823], [3.29425, 0.001288, 6.614882], [4.952698, 1.650198, 8.25294], [3.341093, 0.001288, 9.908849], [5.050735, 1.723708, 11.502861], [3.341093, 3.317721, 0.004482], [4.952698, 4.973629, 1.653392], [3.303019, 3.325242, 3.328436], [4.949546, 4.962586, 4.96578], [3.295388, 3.302764, 6.614882], [4.949546, 4.962586, 8.263983], [3.303019, 3.325242, 9.901327], [4.952698, 4.973629, 11.576371], [3.29425, 6.611688, 0.004482], [4.952698, 8.249746, 1.653392], [3.295388, 6.611688, 3.305958], [4.949546, 8.260789, 4.96578], [3.304728, 6.611688, 6.614882], [4.949546, 8.260789, 8.263983], [3.295388, 6.611688, 9.923805], [4.952698, 8.249746, 11.576371], [3.341093, 9.905655, 0.004482], [5.050735, 11.499667, 1.726902], [3.303019, 9.898133, 3.328436], [4.952698, 11.573177, 4.976823], [3.295388, 9.920612, 6.614882], [4.952698, 11.573177, 8.25294], [3.303019, 9.898133, 9.901327], [5.050735, 11.499667, 11.502861], [6.702329, 0.001288, 0.004482], [8.263645, 1.68412, 1.687314], [6.641453, 0.001288, 3.354003], [8.263645, 1.657365, 4.983119], [6.607434, 0.001288, 6.614882], [8.263645, 1.657365, 8.246644], [6.641453, 0.001288, 9.87576], [8.263645, 1.68412, 11.54245], [6.641453, 3.350809, 0.004482], [8.263645, 4.979925, 1.660559], [6.62189, 3.329108, 3.332302], [8.263645, 4.96854, 4.971734], [6.604722, 3.312793, 6.614882], [8.263645, 4.96854, 8.258029], [6.62189, 3.329108, 9.897461], [8.263645, 4.979925, 11.569204], [6.607434, 6.611688, 0.004482], [8.263645, 8.24345, 1.660559], [6.604722, 6.611688, 3.315987], [8.263645, 8.254835, 4.971734], [6.601688, 6.611688, 6.614882], [8.263645, 8.254835, 8.258029], [6.604722, 6.611688, 9.913777], [8.263645, 8.24345, 11.569204], [6.641453, 9.872566, 0.004482], [8.263645, 11.539256, 1.687314], [6.62189, 9.894267, 3.332302], [8.263645, 11.56601, 4.983119], [6.604722, 9.910583, 6.614882], [8.263645, 11.56601, 8.246644], [6.62189, 9.894267, 9.897461], [8.263645, 11.539256, 11.54245], [9.824961, 0.001288, 0.004482], [11.476554, 1.723708, 1.726902], [9.885837, 0.001288, 3.354003], [11.574592, 1.650198, 4.976823], [9.919856, 0.001288, 6.614882], [11.574592, 1.650198, 8.25294], [9.885837, 0.001288, 9.87576], [11.476554, 1.723708, 11.502861], [9.885837, 3.350809, 0.004482], [11.574592, 4.973629, 1.653392], [9.905399, 3.329108, 3.332302], [11.577744, 4.962586, 4.96578], [9.922568, 3.312793, 6.614882], [11.577744, 4.962586, 8.263983], [9.905399, 3.329108, 9.897461], [11.574592, 4.973629, 11.576371], [9.919856, 6.611688, 0.004482], [11.574592, 8.249746, 1.653392], [9.922568, 6.611688, 3.315987], [11.577744, 8.260789, 4.96578], [9.925602, 6.611688, 6.614882], [11.577744, 8.260789, 8.263983], [9.922568, 6.611688, 9.913777], [11.574592, 8.249746, 11.576371], [9.885837, 9.872566, 0.004482], [11.476554, 11.499667, 1.726902], [9.905399, 9.894267, 3.332302], [11.574592, 11.573177, 4.976823], [9.922568, 9.910583, 6.614882], [11.574592, 11.573177, 8.25294], [9.905399, 9.894267, 9.897461], [11.476554, 11.499667, 11.502861], [1.653245, 0.001288, 0.004482]]}, "relaxed_by_dft_angstrom": {"symbols": ["Ta", "Ta", "Ta", "Ta", "Ta", "Ta", "Ta", "Ta", "Ta", "Ta", "Ta", "Ta", "Ta", "Ta", "Ta", "Ta", "Ta", "Ta", "Ta", "Ta", "Ta", "Ta", "Ta", "Ta", "Ta", "Ta", "Ta", "Ta", "Ta", "Ta", "Ta", "Ta", "Ta", "Ta", "Ta", "Ta", "Ta", "Ta", "Ta", "Ta", "Ta", "Ta", "Ta", "Ta", "Ta", "Ta", "Ta", "Ta", "Ta", "Ta", "Ta", "Ta", "Ta", "Ta", "Ta", "Ta", "Ta", "Ta", "Ta", "Ta", "Ta", "Ta", "Ta", "Ta", "Ta", "Ta", "Ta", "Ta", "Ta", "Ta", "Ta", "Ta", "Ta", "Ta", "Ta", "Ta", "Ta", "Ta", "Ta", "Ta", "Ta", "Ta", "Ta", "Ta", "Ta", "Ta", "Ta", "Ta", "Ta", "Ta", "Ta", "Ta", "Ta", "Ta", "Ta", "Ta", "Ta", "Ta", "Ta", "Ta", "Ta", "Ta", "Ta", "Ta", "Ta", "Ta", "Ta", "Ta", "Ta", "Ta", "Ta", "Ta", "Ta", "Ta", "Ta", "Ta", "Ta", "Ta", "Ta", "Ta", "Ta", "Ta", "Ta", "Ta", "Ta", "Ta", "Ta", "Ta", "Cl"], "cell": [[13.2208, 0.0, 0.0], [0.0, 13.2208, 0.0], [0.0, 0.0, 13.2208]], "positions": [[-0.576705, 0.001288, 0.004482], [1.653245, 1.705792, 1.708986], [-0.023205, 0.001288, 3.327272], [1.653245, 1.656408, 4.955044], [0.013819, 0.001288, 6.614882], [1.653245, 1.656408, 8.274719], [-0.023205, 0.001288, 9.902491], [1.653245, 1.705792, 11.520777], [-0.023205, 3.324078, 0.004482], [1.653245, 4.95185, 1.659602], [-0.004192, 3.326029, 3.329223], [1.653245, 4.964403, 4.967597], [0.010199, 3.302699, 6.614882], [1.653245, 4.964403, 8.262166], [-0.004192, 3.326029, 9.900541], [1.653245, 4.95185, 11.570162], [0.013819, 6.611688, 0.004482], [1.653245, 8.271525, 1.659602], [0.010199, 6.611688, 3.305893], [1.653245, 8.258972, 4.967597], [0.001275, 6.611688, 6.614882], [1.653245, 8.258972, 8.262166], [0.010199, 6.611688, 9.92387], [1.653245, 8.271525, 11.570162], [-0.023205, 9.899297, 0.004482], [1.653245, 11.517583, 1.708986], [-0.004192, 9.897347, 3.329223], [1.653245, 11.566968, 4.955044], [0.010199, 9.920676, 6.614882], [1.653245, 11.566968, 8.274719], [-0.004192, 9.897347, 9.900541], [1.653245, 11.517583, 11.520777], [3.883195, 0.001288, 0.004482], [5.052337, 1.722377, 1.725571], [3.329695, 0.001288, 3.327272], [4.951672, 1.653066, 4.976821], [3.292671, 0.001288, 6.614882], [4.951672, 1.653066, 8.252943], [3.329695, 0.001288, 9.902491], [5.052337, 1.722377, 11.504192], [3.329695, 3.324078, 0.004482], [4.951672, 4.973627, 1.65626], [3.310682, 3.326029, 3.329223], [4.950405, 4.963013, 4.966207], [3.296291, 3.302699, 6.614882], [4.950405, 4.963013, 8.263556], [3.310682, 3.326029, 9.900541], [4.951672, 4.973627, 11.573503], [3.292671, 6.611688, 0.004482], [4.951672, 8.249749, 1.65626], [3.296291, 6.611688, 3.305893], [4.950405, 8.260362, 4.966207], [3.305215, 6.611688, 6.614882], [4.950405, 8.260362, 8.263556], [3.296291, 6.611688, 9.92387], [4.951672, 8.249749, 11.573503], [3.329695, 9.899297, 0.004482], [5.052337, 11.500999, 1.725571], [3.310682, 9.897347, 3.329223], [4.951672, 11.570309, 4.976821], [3.296291, 9.920676, 6.614882], [4.951672, 11.570309, 8.252943], [3.310682, 9.897347, 9.900541], [5.052337, 11.500999, 11.504192], [6.713726, 0.001288, 0.004482], [8.263645, 1.690758, 1.693952], [6.63613, 0.001288, 3.350702], [8.263645, 1.650368, 4.984038], [6.603974, 0.001288, 6.614882], [8.263645, 1.650368, 8.245725], [6.63613, 0.001288, 9.879062], [8.263645, 1.690758, 11.535811], [6.63613, 3.347508, 0.004482], [8.263645, 4.980844, 1.653562], [6.623576, 3.331702, 3.334896], [8.263645, 4.969447, 4.972641], [6.605278, 3.312179, 6.614882], [8.263645, 4.969447, 8.257122], [6.623576, 3.331702, 9.894867], [8.263645, 4.980844, 11.576201], [6.603974, 6.611688, 0.004482], [8.263645, 8.242531, 1.653562], [6.605278, 6.611688, 3.315373], [8.263645, 8.253928, 4.972641], [6.602564, 6.611688, 6.614882], [8.263645, 8.253928, 8.257122], [6.605278, 6.611688, 9.914391], [8.263645, 8.242531, 11.576201], [6.63613, 9.875868, 0.004482], [8.263645, 11.532617, 1.693952], [6.623576, 9.891673, 3.334896], [8.263645, 11.573007, 4.984038], [6.605278, 9.911197, 6.614882], [8.263645, 11.573007, 8.245725], [6.623576, 9.891673, 9.894867], [8.263645, 11.532617, 11.535811], [9.813564, 0.001288, 0.004482], [11.474952, 1.722377, 1.725571], [9.89116, 0.001288, 3.350702], [11.575618, 1.653066, 4.976821], [9.923316, 0.001288, 6.614882], [11.575618, 1.653066, 8.252943], [9.89116, 0.001288, 9.879062], [11.474952, 1.722377, 11.504192], [9.89116, 3.347508, 0.004482], [11.575618, 4.973627, 1.65626], [9.903714, 3.331702, 3.334896], [11.576885, 4.963013, 4.966207], [9.922012, 3.312179, 6.614882], [11.576885, 4.963013, 8.263556], [9.903714, 3.331702, 9.894867], [11.575618, 4.973627, 11.573503], [9.923316, 6.611688, 0.004482], [11.575618, 8.249749, 1.65626], [9.922012, 6.611688, 3.315373], [11.576885, 8.260362, 4.966207], [9.924726, 6.611688, 6.614882], [11.576885, 8.260362, 8.263556], [9.922012, 6.611688, 9.914391], [11.575618, 8.249749, 11.573503], [9.89116, 9.875868, 0.004482], [11.474952, 11.500999, 1.725571], [9.903714, 9.891673, 3.334896], [11.575618, 11.570309, 4.976821], [9.922012, 9.911197, 6.614882], [11.575618, 11.570309, 8.252943], [9.903714, 9.891673, 9.894867], [11.474952, 11.500999, 11.504192], [1.653245, 0.001288, 0.004482]]}}, {"cell": "grain with one Cl", "site": "in place of one Ta, 5 neighbours at 2.51–2.53 Å and the next at 3.45", "energy_from_the_grain_eV": 0.208, "k_mesh": [4, 4, 4], "energy_eV": -1264010.1738893022, "stress_GPa": [[-0.2783, -0.0, -0.0], [-0.0, -0.1994, -0.0], [-0.0, -0.0, -0.1994]], "total_site_moment_bohr_magnetons": 0.0, "start_made_by": "relaxation in the learned potential PET-OMat", "start_angstrom": {"symbols": ["Cl", "Ta", "Ta", "Ta", "Ta", "Ta", "Ta", "Ta", "Ta", "Ta", "Ta", "Ta", "Ta", "Ta", "Ta", "Ta", "Ta", "Ta", "Ta", "Ta", "Ta", "Ta", "Ta", "Ta", "Ta", "Ta", "Ta", "Ta", "Ta", "Ta", "Ta", "Ta", "Ta", "Ta", "Ta", "Ta", "Ta", "Ta", "Ta", "Ta", "Ta", "Ta", "Ta", "Ta", "Ta", "Ta", "Ta", "Ta", "Ta", "Ta", "Ta", "Ta", "Ta", "Ta", "Ta", "Ta", "Ta", "Ta", "Ta", "Ta", "Ta", "Ta", "Ta", "Ta", "Ta", "Ta", "Ta", "Ta", "Ta", "Ta", "Ta", "Ta", "Ta", "Ta", "Ta", "Ta", "Ta", "Ta", "Ta", "Ta", "Ta", "Ta", "Ta", "Ta", "Ta", "Ta", "Ta", "Ta", "Ta", "Ta", "Ta", "Ta", "Ta", "Ta", "Ta", "Ta", "Ta", "Ta", "Ta", "Ta", "Ta", "Ta", "Ta", "Ta", "Ta", "Ta", "Ta", "Ta", "Ta", "Ta", "Ta", "Ta", "Ta", "Ta", "Ta", "Ta", "Ta", "Ta", "Ta", "Ta", "Ta", "Ta", "Ta", "Ta", "Ta", "Ta", "Ta", "Ta"], "cell": [[13.2208, 0.0, 0.0], [0.0, 13.2208, 0.0], [0.0, 0.0, 13.2208]], "positions": [[0.889659, 0.001355, 0.004553], [1.655918, 1.694319, 1.697516], [-0.025399, 0.001355, 3.38158], [1.649327, 1.66223, 4.959355], [-0.015309, 0.001355, 6.614953], [1.649327, 1.66223, 8.27055], [-0.025399, 0.001355, 9.848325], [1.655918, 1.694319, 11.532389], [-0.025399, 3.378383, 0.004553], [1.649327, 4.956158, 1.665427], [-0.013699, 3.296651, 3.299848], [1.639945, 4.964348, 4.967546], [-0.007242, 3.304411, 6.614953], [1.639945, 4.964348, 8.26236], [-0.013699, 3.296651, 9.930057], [1.649327, 4.956158, 11.564479], [-0.015309, 6.611755, 0.004553], [1.649327, 8.267353, 1.665427], [-0.007242, 6.611755, 3.307609], [1.639945, 8.259162, 4.967546], [-0.00987, 6.611755, 6.614953], [1.639945, 8.259162, 8.26236], [-0.007242, 6.611755, 9.922297], [1.649327, 8.267353, 11.564479], [-0.025399, 9.845128, 0.004553], [1.655918, 11.529192, 1.697516], [-0.013699, 9.92686, 3.299848], [1.649327, 11.561281, 4.959355], [-0.007242, 9.919099, 6.614953], [1.649327, 11.561281, 8.27055], [-0.013699, 9.92686, 9.930057], [1.655918, 11.529192, 11.532389], [3.447761, 0.001355, 0.004553], [4.960414, 1.669766, 1.672963], [3.294725, 0.001355, 3.307044], [4.952285, 1.648048, 4.967317], [3.294014, 0.001355, 6.614953], [4.952285, 1.648048, 8.262588], [3.294725, 0.001355, 9.922862], [4.960414, 1.669766, 11.556942], [3.294725, 3.303846, 0.004553], [4.952285, 4.96412, 1.651246], [3.29878, 3.316077, 3.319275], [4.950792, 4.959239, 4.962436], [3.294909, 3.306414, 6.614953], [4.950792, 4.959239, 8.267469], [3.29878, 3.316077, 9.910631], [4.952285, 4.96412, 11.57866], [3.294014, 6.611755, 0.004553], [4.952285, 8.259391, 1.651246], [3.294909, 6.611755, 3.309611], [4.950792, 8.264272, 4.962436], [3.301821, 6.611755, 6.614953], [4.950792, 8.264272, 8.267469], [3.294909, 6.611755, 9.920294], [4.952285, 8.259391, 11.57866], [3.294725, 9.919664, 0.004553], [4.960414, 11.553745, 1.672963], [3.29878, 9.907434, 3.319275], [4.952285, 11.575462, 4.967317], [3.294909, 9.917097, 6.614953], [4.952285, 11.575462, 8.262588], [3.29878, 9.907434, 9.910631], [4.960414, 11.553745, 11.556942], [6.589954, 0.001355, 0.004553], [8.261443, 1.660162, 1.66336], [6.607415, 0.001355, 3.311461], [8.254071, 1.653287, 4.964467], [6.606444, 0.001355, 6.614953], [8.254071, 1.653287, 8.265439], [6.607415, 0.001355, 9.918445], [8.261443, 1.660162, 11.566546], [6.607415, 3.308264, 0.004553], [8.254071, 4.961269, 1.656484], [6.606279, 3.307255, 3.310452], [8.260422, 4.957432, 4.96063], [6.604231, 3.310821, 6.614953], [8.260422, 4.957432, 8.269276], [6.606279, 3.307255, 9.919453], [8.254071, 4.961269, 11.573421], [6.606444, 6.611755, 0.004553], [8.254071, 8.262241, 1.656484], [6.604231, 6.611755, 3.314018], [8.260422, 8.266078, 4.96063], [6.606668, 6.611755, 6.614953], [8.260422, 8.266078, 8.269276], [6.604231, 6.611755, 9.915887], [8.254071, 8.262241, 11.573421], [6.607415, 9.915247, 0.004553], [8.261443, 11.563349, 1.66336], [6.606279, 9.916256, 3.310452], [8.254071, 11.570224, 4.964467], [6.604231, 9.91269, 6.614953], [8.254071, 11.570224, 8.265439], [6.606279, 9.916256, 9.919453], [8.261443, 11.563349, 11.566546], [9.853761, 0.001355, 0.004553], [11.550553, 1.632231, 1.635429], [9.919217, 0.001355, 3.298974], [11.553209, 1.657792, 4.956256], [9.908045, 0.001355, 6.614953], [11.553209, 1.657792, 8.273649], [9.919217, 0.001355, 9.930931], [11.550553, 1.632231, 11.594477], [9.919217, 3.295777, 0.004553], [11.553209, 4.953059, 1.660989], [9.912375, 3.297554, 3.300751], [11.563543, 4.958647, 4.961844], [9.910443, 3.303889, 6.614953], [11.563543, 4.958647, 8.268061], [9.912375, 3.297554, 9.929155], [11.553209, 4.953059, 11.568916], [9.908045, 6.611755, 0.004553], [11.553209, 8.270452, 1.660989], [9.910443, 6.611755, 3.307086], [11.563543, 8.264864, 4.961844], [9.905792, 6.611755, 6.614953], [11.563543, 8.264864, 8.268061], [9.910443, 6.611755, 9.922819], [11.553209, 8.270452, 11.568916], [9.919217, 9.927734, 0.004553], [11.550553, 11.591279, 1.635429], [9.912375, 9.925957, 3.300751], [11.553209, 11.565719, 4.956256], [9.910443, 9.919622, 6.614953], [11.553209, 11.565719, 8.273649], [9.912375, 9.925957, 9.929155], [11.550553, 11.591279, 11.594477]]}, "relaxed_by_dft_angstrom": {"symbols": ["Cl", "Ta", "Ta", "Ta", "Ta", "Ta", "Ta", "Ta", "Ta", "Ta", "Ta", "Ta", "Ta", "Ta", "Ta", "Ta", "Ta", "Ta", "Ta", "Ta", "Ta", "Ta", "Ta", "Ta", "Ta", "Ta", "Ta", "Ta", "Ta", "Ta", "Ta", "Ta", "Ta", "Ta", "Ta", "Ta", "Ta", "Ta", "Ta", "Ta", "Ta", "Ta", "Ta", "Ta", "Ta", "Ta", "Ta", "Ta", "Ta", "Ta", "Ta", "Ta", "Ta", "Ta", "Ta", "Ta", "Ta", "Ta", "Ta", "Ta", "Ta", "Ta", "Ta", "Ta", "Ta", "Ta", "Ta", "Ta", "Ta", "Ta", "Ta", "Ta", "Ta", "Ta", "Ta", "Ta", "Ta", "Ta", "Ta", "Ta", "Ta", "Ta", "Ta", "Ta", "Ta", "Ta", "Ta", "Ta", "Ta", "Ta", "Ta", "Ta", "Ta", "Ta", "Ta", "Ta", "Ta", "Ta", "Ta", "Ta", "Ta", "Ta", "Ta", "Ta", "Ta", "Ta", "Ta", "Ta", "Ta", "Ta", "Ta", "Ta", "Ta", "Ta", "Ta", "Ta", "Ta", "Ta", "Ta", "Ta", "Ta", "Ta", "Ta", "Ta", "Ta", "Ta", "Ta", "Ta"], "cell": [[13.2208, 0.0, 0.0], [0.0, 13.2208, 0.0], [0.0, 0.0, 13.2208]], "positions": [[0.905621, 0.001355, 0.004553], [1.660321, 1.692324, 1.695521], [-0.018696, 0.001355, 3.387113], [1.645728, 1.66289, 4.963425], [-0.020762, 0.001355, 6.614953], [1.645728, 1.66289, 8.266481], [-0.018696, 0.001355, 9.842793], [1.660321, 1.692324, 11.534384], [-0.018696, 3.383915, 0.004553], [1.645728, 4.960227, 1.666088], [-0.013746, 3.29102, 3.294217], [1.640382, 4.959457, 4.962655], [-0.010753, 3.304058, 6.614953], [1.640382, 4.959457, 8.267251], [-0.013746, 3.29102, 9.935689], [1.645728, 4.960227, 11.563818], [-0.020762, 6.611755, 0.004553], [1.645728, 8.263284, 1.666088], [-0.010753, 6.611755, 3.307255], [1.640382, 8.264053, 4.962655], [-0.002357, 6.611755, 6.614953], [1.640382, 8.264053, 8.267251], [-0.010753, 6.611755, 9.92265], [1.645728, 8.263284, 11.563818], [-0.018696, 9.839595, 0.004553], [1.660321, 11.531187, 1.695521], [-0.013746, 9.932491, 3.294217], [1.645728, 11.56062, 4.963425], [-0.010753, 9.919453, 6.614953], [1.645728, 11.56062, 8.266481], [-0.013746, 9.932491, 9.935689], [1.660321, 11.531187, 11.534384], [3.439067, 0.001355, 0.004553], [4.961906, 1.666557, 1.669755], [3.29394, 0.001355, 3.316619], [4.953193, 1.648354, 4.965539], [3.292538, 0.001355, 6.614953], [4.953193, 1.648354, 8.264367], [3.29394, 0.001355, 9.913286], [4.961906, 1.666557, 11.560151], [3.29394, 3.313422, 0.004553], [4.953193, 4.962341, 1.651552], [3.300438, 3.317703, 3.320901], [4.948378, 4.959643, 4.96284], [3.290228, 3.297994, 6.614953], [4.948378, 4.959643, 8.267066], [3.300438, 3.317703, 9.909005], [4.953193, 4.962341, 11.578354], [3.292538, 6.611755, 0.004553], [4.953193, 8.261169, 1.651552], [3.290228, 6.611755, 3.301192], [4.948378, 8.263868, 4.96284], [3.29951, 6.611755, 6.614953], [4.948378, 8.263868, 8.267066], [3.290228, 6.611755, 9.928714], [4.953193, 8.261169, 11.578354], [3.29394, 9.910089, 0.004553], [4.961906, 11.556954, 1.669755], [3.300438, 9.905807, 3.320901], [4.953193, 11.575156, 4.965539], [3.290228, 9.925516, 6.614953], [4.953193, 11.575156, 8.264367], [3.300438, 9.905807, 9.909005], [4.961906, 11.556954, 11.560151], [6.595592, 0.001355, 0.004553], [8.251479, 1.663327, 1.666525], [6.606418, 0.001355, 3.312053], [8.261683, 1.651812, 4.960985], [6.611898, 0.001355, 6.614953], [8.261683, 1.651812, 8.26892], [6.606418, 0.001355, 9.917853], [8.251479, 1.663327, 11.563381], [6.606418, 3.308855, 0.004553], [8.261683, 4.957788, 1.655009], [6.606386, 3.305647, 3.308844], [8.256473, 4.958108, 4.961306], [6.606653, 3.311026, 6.614953], [8.256473, 4.958108, 8.2686], [6.606386, 3.305647, 9.921061], [8.261683, 4.957788, 11.574897], [6.611898, 6.611755, 0.004553], [8.261683, 8.265723, 1.655009], [6.606653, 6.611755, 3.314223], [8.256473, 8.265402, 4.961306], [6.600868, 6.611755, 6.614953], [8.256473, 8.265402, 8.2686], [6.606653, 6.611755, 9.915682], [8.261683, 8.265723, 11.574897], [6.606418, 9.914655, 0.004553], [8.251479, 11.560183, 1.666525], [6.606386, 9.917864, 3.308844], [8.261683, 11.571699, 4.960985], [6.606653, 9.912485, 6.614953], [8.261683, 11.571699, 8.26892], [6.606386, 9.917864, 9.921061], [8.251479, 11.560183, 11.563381], [9.817654, 0.001355, 0.004553], [11.553896, 1.621757, 1.624954], [9.920922, 0.001355, 3.292136], [11.5501, 1.659833, 4.957119], [9.912921, 0.001355, 6.614953], [11.5501, 1.659833, 8.272787], [9.920922, 0.001355, 9.93777], [11.553896, 1.621757, 11.604951], [9.920922, 3.288938, 0.004553], [11.5501, 4.953921, 1.66303], [9.911828, 3.298037, 3.301234], [11.565285, 4.959087, 4.962285], [9.914878, 3.30548, 6.614953], [11.565285, 4.959087, 8.267621], [9.911828, 3.298037, 9.928671], [11.5501, 4.953921, 11.566875], [9.912921, 6.611755, 0.004553], [11.5501, 8.269589, 1.66303], [9.914878, 6.611755, 3.308678], [11.565285, 8.264423, 4.962285], [9.902085, 6.611755, 6.614953], [11.565285, 8.264423, 8.267621], [9.914878, 6.611755, 9.921228], [11.5501, 8.269589, 11.566875], [9.920922, 9.934572, 0.004553], [11.553896, 11.601754, 1.624954], [9.911828, 9.925474, 3.301234], [11.5501, 11.563678, 4.957119], [9.914878, 9.918031, 6.614953], [11.5501, 11.563678, 8.272787], [9.911828, 9.925474, 9.928671], [11.553896, 11.601754, 11.604951]]}}, {"cell": "clean Σ11(332) tilt boundary", "k_mesh": [4, 6, 1], "energy_eV": -795537.3763485311, "stress_GPa": [[-1.1712, 0.0, -0.0], [0.0, -0.2354, -0.0], [-0.0, -0.0, 0.5971]], "total_site_moment_bohr_magnetons": 0.0, "start_made_by": "relaxation in the learned potential PET-OMat", "start_angstrom": {"symbols": ["Ta", "Ta", "Ta", "Ta", "Ta", "Ta", "Ta", "Ta", "Ta", "Ta", "Ta", "Ta", "Ta", "Ta", "Ta", "Ta", "Ta", "Ta", "Ta", "Ta", "Ta", "Ta", "Ta", "Ta", "Ta", "Ta", "Ta", "Ta", "Ta", "Ta", "Ta", "Ta", "Ta", "Ta", "Ta", "Ta", "Ta", "Ta", "Ta", "Ta", "Ta", "Ta", "Ta", "Ta", "Ta", "Ta", "Ta", "Ta", "Ta", "Ta", "Ta", "Ta", "Ta", "Ta", "Ta", "Ta", "Ta", "Ta", "Ta", "Ta", "Ta", "Ta", "Ta", "Ta", "Ta", "Ta", "Ta", "Ta", "Ta", "Ta", "Ta", "Ta", "Ta", "Ta", "Ta", "Ta", "Ta", "Ta", "Ta", "Ta"], "cell": [[9.348517, -0.0, 0.0], [0.0, 5.481054, 0.0], [0.0, 0.0, 28.438871]], "positions": [[5.85317, 3.288017, 21.998238], [8.190299, 1.697845, 22.157247], [5.85317, 0.303761, 23.309575], [8.190299, 4.204985, 23.75922], [5.85317, 2.772866, 24.645534], [8.190299, 1.244891, 25.220324], [5.85317, 5.255271, 26.006333], [8.190299, 3.755041, 26.669525], [5.85317, 2.259734, 27.398179], [8.190299, 0.774273, 28.089296], [1.178911, 4.753083, 0.368578], [3.51604, 3.267622, 1.059695], [1.178911, 1.772315, 1.788349], [3.51604, 0.272085, 2.45154], [1.178911, 4.282465, 3.23755], [3.51604, 2.75449, 3.81234], [1.178911, 1.322371, 4.698653], [3.51604, 5.223596, 5.148298], [1.178911, 3.829511, 6.300626], [3.51604, 2.239339, 6.459635], [5.85317, 0.54749, 20.679071], [3.51604, 4.438372, 20.520062], [5.85317, 3.044288, 19.367734], [3.51604, 1.464458, 18.918089], [5.85317, 0.032339, 18.031776], [3.51604, 3.985418, 17.456985], [5.85317, 2.514744, 16.670976], [3.51604, 1.014514, 16.007784], [5.85317, 5.000261, 15.27913], [3.51604, 3.5148, 14.588013], [5.85317, 2.012556, 13.86986], [3.51604, 0.527095, 13.178743], [5.85317, 4.512842, 12.450089], [3.51604, 3.012612, 11.786898], [5.85317, 1.541938, 11.000888], [3.51604, 5.495017, 10.426098], [5.85317, 4.062898, 9.539785], [3.51604, 2.483068, 9.09014], [5.85317, 1.088984, 7.937812], [3.51604, 4.979866, 7.778803], [1.178911, 3.288017, 21.998238], [3.51604, 1.697845, 22.157247], [1.178911, 0.303761, 23.309575], [3.51604, 4.204985, 23.75922], [1.178911, 2.772866, 24.645534], [3.51604, 1.244891, 25.220324], [1.178911, 5.255271, 26.006333], [3.51604, 3.755041, 26.669525], [1.178911, 2.259734, 27.398179], [3.51604, 0.774273, 28.089296], [5.85317, 4.753083, 0.368578], [8.190299, 3.267622, 1.059695], [5.85317, 1.772315, 1.788349], [8.190299, 0.272085, 2.45154], [5.85317, 4.282465, 3.23755], [8.190299, 2.75449, 3.81234], [5.85317, 1.322371, 4.698653], [8.190299, 5.223596, 5.148298], [5.85317, 3.829511, 6.300626], [8.190299, 2.239339, 6.459635], [1.178911, 0.54749, 20.679071], [8.190299, 4.438372, 20.520062], [1.178911, 3.044288, 19.367734], [8.190299, 1.464458, 18.918089], [1.178911, 0.032339, 18.031776], [8.190299, 3.985418, 17.456985], [1.178911, 2.514744, 16.670976], [8.190299, 1.014514, 16.007784], [1.178911, 5.000261, 15.27913], [8.190299, 3.5148, 14.588013], [1.178911, 2.012556, 13.86986], [8.190299, 0.527095, 13.178743], [1.178911, 4.512842, 12.450089], [8.190299, 3.012612, 11.786898], [1.178911, 1.541938, 11.000888], [8.190299, 5.495017, 10.426098], [1.178911, 4.062898, 9.539785], [8.190299, 2.483068, 9.09014], [1.178911, 1.088984, 7.937812], [8.190299, 4.979866, 7.778803]]}, "relaxed_by_dft_angstrom": {"symbols": ["Ta", "Ta", "Ta", "Ta", "Ta", "Ta", "Ta", "Ta", "Ta", "Ta", "Ta", "Ta", "Ta", "Ta", "Ta", "Ta", "Ta", "Ta", "Ta", "Ta", "Ta", "Ta", "Ta", "Ta", "Ta", "Ta", "Ta", "Ta", "Ta", "Ta", "Ta", "Ta", "Ta", "Ta", "Ta", "Ta", "Ta", "Ta", "Ta", "Ta", "Ta", "Ta", "Ta", "Ta", "Ta", "Ta", "Ta", "Ta", "Ta", "Ta", "Ta", "Ta", "Ta", "Ta", "Ta", "Ta", "Ta", "Ta", "Ta", "Ta", "Ta", "Ta", "Ta", "Ta", "Ta", "Ta", "Ta", "Ta", "Ta", "Ta", "Ta", "Ta", "Ta", "Ta", "Ta", "Ta", "Ta", "Ta", "Ta", "Ta"], "cell": [[9.348517, 0.0, 0.0], [0.0, 5.481054, 0.0], [0.0, 0.0, 28.438871]], "positions": [[5.85317, 3.276907, 22.007312], [8.190299, 1.690925, 22.125969], [5.85317, 0.286751, 23.280063], [8.190299, 4.209502, 23.778379], [5.85317, 2.76092, 24.634595], [8.190299, 1.24872, 25.24678], [5.85317, 5.25203, 25.992654], [8.190299, 3.761861, 26.69059], [5.85317, 2.259478, 27.392755], [8.190299, 0.776285, 28.102519], [1.178911, 4.751072, 0.355355], [3.51604, 3.267878, 1.065118], [1.178911, 1.765496, 1.767283], [3.51604, 0.275326, 2.46522], [1.178911, 4.278636, 3.211094], [3.51604, 2.766436, 3.823278], [1.178911, 1.317854, 4.679494], [3.51604, 5.240605, 5.17781], [1.178911, 3.836431, 6.331905], [3.51604, 2.250449, 6.450561], [5.85317, 0.53638, 20.669997], [3.51604, 4.431452, 20.55134], [5.85317, 3.027278, 19.397246], [3.51604, 1.468975, 18.89893], [5.85317, 0.020393, 18.042714], [3.51604, 3.989247, 17.430529], [5.85317, 2.511503, 16.684655], [3.51604, 1.021334, 15.986719], [5.85317, 5.000005, 15.284554], [3.51604, 3.516812, 14.57479], [5.85317, 2.010545, 13.883083], [3.51604, 0.527351, 13.17332], [5.85317, 4.506023, 12.471155], [3.51604, 3.015853, 11.773218], [5.85317, 1.538109, 11.027344], [3.51604, 5.506963, 10.41516], [5.85317, 4.058381, 9.558944], [3.51604, 2.500078, 9.060628], [5.85317, 1.095904, 7.906533], [3.51604, 4.990976, 7.787877], [1.178911, 3.276907, 22.007312], [3.51604, 1.690925, 22.125969], [1.178911, 0.286751, 23.280063], [3.51604, 4.209502, 23.778379], [1.178911, 2.76092, 24.634595], [3.51604, 1.24872, 25.24678], [1.178911, 5.25203, 25.992654], [3.51604, 3.761861, 26.69059], [1.178911, 2.259478, 27.392755], [3.51604, 0.776285, 28.102519], [5.85317, 4.751072, 0.355355], [8.190299, 3.267878, 1.065118], [5.85317, 1.765496, 1.767283], [8.190299, 0.275326, 2.46522], [5.85317, 4.278636, 3.211094], [8.190299, 2.766436, 3.823278], [5.85317, 1.317854, 4.679494], [8.190299, 5.240605, 5.17781], [5.85317, 3.836431, 6.331905], [8.190299, 2.250449, 6.450561], [1.178911, 0.53638, 20.669997], [8.190299, 4.431452, 20.55134], [1.178911, 3.027278, 19.397246], [8.190299, 1.468975, 18.89893], [1.178911, 0.020393, 18.042714], [8.190299, 3.989247, 17.430529], [1.178911, 2.511503, 16.684655], [8.190299, 1.021334, 15.986719], [1.178911, 5.000005, 15.284554], [8.190299, 3.516812, 14.57479], [1.178911, 2.010545, 13.883083], [8.190299, 0.527351, 13.17332], [1.178911, 4.506023, 12.471155], [8.190299, 3.015853, 11.773218], [1.178911, 1.538109, 11.027344], [8.190299, 5.506963, 10.41516], [1.178911, 4.058381, 9.558944], [8.190299, 2.500078, 9.060628], [1.178911, 1.095904, 7.906533], [8.190299, 4.990976, 7.787877]]}}, {"cell": "Σ11(332) tilt boundary with one Cl", "site": "in place of one Ta, 0.6 Å from site 1, with like sites only 3.05 Å apart, 7 neighbours at 2.54–2.73 Å and the next at 3.40", "energy_from_the_grain_eV": -0.882, "k_mesh": [4, 6, 1], "energy_eV": -786676.1521549935, "stress_GPa": [[-0.8305, -0.037, 0.051], [-0.037, -0.0285, -0.0571], [0.051, -0.0571, 1.5466]], "total_site_moment_bohr_magnetons": 0.0, "start_made_by": "relaxation in the learned potential PET-OMat", "start_angstrom": {"symbols": ["Ta", "Ta", "Ta", "Ta", "Ta", "Ta", "Ta", "Ta", "Ta", "Ta", "Ta", "Ta", "Ta", "Ta", "Ta", "Ta", "Ta", "Ta", "Ta", "Ta", "Ta", "Ta", "Ta", "Ta", "Ta", "Ta", "Ta", "Ta", "Ta", "Ta", "Ta", "Ta", "Ta", "Ta", "Ta", "Ta", "Ta", "Ta", "Ta", "Ta", "Ta", "Ta", "Ta", "Ta", "Ta", "Ta", "Ta", "Ta", "Ta", "Ta", "Ta", "Ta", "Ta", "Ta", "Ta", "Ta", "Ta", "Ta", "Ta", "Cl", "Ta", "Ta", "Ta", "Ta", "Ta", "Ta", "Ta", "Ta", "Ta", "Ta", "Ta", "Ta", "Ta", "Ta", "Ta", "Ta", "Ta", "Ta", "Ta", "Ta"], "cell": [[9.348517, 0.0, 0.0], [0.0, 5.481054, 0.0], [0.0, 0.0, 28.438871]], "positions": [[5.867549, 3.278089, 22.01176], [8.205832, 1.690775, 22.145641], [5.879043, 0.283301, 23.286396], [8.215524, 4.206985, 23.79826], [5.880742, 2.758349, 24.646584], [8.216473, 1.249286, 25.267175], [5.88295, 5.250753, 26.008973], [8.218156, 3.761974, 26.718209], [5.885481, 2.259529, 27.414756], [8.221782, 0.777459, 28.130673], [1.211275, 4.754679, 0.382295], [3.544809, 3.263922, 1.080622], [1.203609, 1.778506, 1.780906], [3.5536, 0.270558, 2.49336], [1.174364, 4.256361, 3.259375], [3.551567, 2.771287, 3.843079], [1.262138, 1.323982, 4.673081], [3.539334, 5.258631, 5.222688], [1.159029, 3.848294, 6.387713], [3.520798, 2.319878, 6.471244], [5.854871, 0.551189, 20.670038], [3.518964, 4.442584, 20.563184], [5.851651, 3.042227, 19.395616], [3.513284, 1.478735, 18.901225], [5.84937, 0.031403, 18.03832], [3.509595, 3.995327, 17.429865], [5.848086, 2.52013, 16.678402], [3.507073, 1.025574, 15.985], [5.849424, 5.006507, 15.276404], [3.506139, 3.520103, 14.572836], [5.851273, 2.015667, 13.872762], [3.503716, 0.525263, 13.175566], [5.854998, 4.507686, 12.457954], [3.503332, 3.01279, 11.783555], [5.856256, 1.546757, 11.032371], [3.517028, 5.499588, 10.430862], [5.876222, 4.03048, 9.544588], [3.49628, 2.478921, 9.084003], [5.773613, 1.06615, 8.01899], [3.50954, 4.986307, 7.812298], [1.192705, 3.277913, 22.011039], [3.531652, 1.689248, 22.147611], [1.202345, 0.283212, 23.28573], [3.541149, 4.20687, 23.795073], [1.204912, 2.758235, 24.645708], [3.542178, 1.246796, 25.264256], [1.204342, 5.250933, 26.008284], [3.544002, 3.761662, 26.708588], [1.205091, 2.260464, 27.413389], [3.544206, 0.77292, 28.121988], [5.882856, 4.753026, 0.382499], [8.225399, 3.271574, 1.105417], [5.886639, 1.772701, 1.783216], [8.226193, 0.297738, 2.497782], [5.913962, 4.259933, 3.246067], [8.238027, 2.768458, 3.924642], [5.809284, 1.269341, 4.631235], [8.287945, 5.299487, 5.151825], [5.894245, 3.861418, 6.343083], [7.665618, 1.993105, 6.377504], [1.180664, 0.55136, 20.669521], [8.193259, 4.444674, 20.562884], [1.174356, 3.042417, 19.394742], [8.187564, 1.480806, 18.898756], [1.170301, 0.031912, 18.0377], [8.184523, 3.99796, 17.423671], [1.166917, 2.520273, 16.677565], [8.181889, 1.03072, 15.975837], [1.163416, 5.006707, 15.274993], [8.180081, 3.524736, 14.547204], [1.160816, 2.017113, 13.86948], [8.182744, 0.540758, 13.143424], [1.157427, 4.509838, 12.454996], [8.18462, 3.023585, 11.705394], [1.151209, 1.548186, 11.0246], [8.177294, 5.544336, 10.360301], [1.128592, 4.034856, 9.534409], [8.199681, 2.52214, 8.860582], [1.220889, 1.081191, 7.908906], [8.230593, 5.083752, 7.79013]]}, "relaxed_by_dft_angstrom": {"symbols": ["Ta", "Ta", "Ta", "Ta", "Ta", "Ta", "Ta", "Ta", "Ta", "Ta", "Ta", "Ta", "Ta", "Ta", "Ta", "Ta", "Ta", "Ta", "Ta", "Ta", "Ta", "Ta", "Ta", "Ta", "Ta", "Ta", "Ta", "Ta", "Ta", "Ta", "Ta", "Ta", "Ta", "Ta", "Ta", "Ta", "Ta", "Ta", "Ta", "Ta", "Ta", "Ta", "Ta", "Ta", "Ta", "Ta", "Ta", "Ta", "Ta", "Ta", "Ta", "Ta", "Ta", "Ta", "Ta", "Ta", "Ta", "Ta", "Ta", "Cl", "Ta", "Ta", "Ta", "Ta", "Ta", "Ta", "Ta", "Ta", "Ta", "Ta", "Ta", "Ta", "Ta", "Ta", "Ta", "Ta", "Ta", "Ta", "Ta", "Ta"], "cell": [[9.348517, 0.0, 0.0], [0.0, 5.481054, 0.0], [0.0, 0.0, 28.438871]], "positions": [[5.871269, 3.279951, 22.011244], [8.206009, 1.690455, 22.152325], [5.877763, 0.283604, 23.29131], [8.212359, 4.206666, 23.804875], [5.878367, 2.759795, 24.64869], [8.213731, 1.246181, 25.267651], [5.88263, 5.246354, 26.013488], [8.21717, 3.760342, 26.721653], [5.884706, 2.257827, 27.424017], [8.218669, 0.778259, 28.138842], [1.208038, 4.746553, 0.390203], [3.544712, 3.247568, 1.086055], [1.205463, 1.769499, 1.799177], [3.545231, 0.251464, 2.481936], [1.169111, 4.239582, 3.270777], [3.549196, 2.749492, 3.83528], [1.266784, 1.296451, 4.71207], [3.549602, 5.249263, 5.186328], [1.124948, 3.861266, 6.341135], [3.503565, 2.367931, 6.478439], [5.860124, 0.548048, 20.672353], [3.522958, 4.440989, 20.558596], [5.853774, 3.038374, 19.395343], [3.517091, 1.472908, 18.896086], [5.854077, 0.02686, 18.03752], [3.513802, 3.994794, 17.424257], [5.851095, 2.517951, 16.674873], [3.510636, 1.024961, 15.978142], [5.853886, 5.006813, 15.268833], [3.510037, 3.520191, 14.574876], [5.855408, 2.026782, 13.862699], [3.506062, 0.530089, 13.169189], [5.857503, 4.513713, 12.43896], [3.504157, 3.0123, 11.787753], [5.852846, 1.554183, 11.018393], [3.509694, 5.493312, 10.421196], [5.881441, 4.048065, 9.51794], [3.511384, 2.496039, 9.101202], [5.766648, 1.091782, 8.051372], [3.488936, 5.01936, 7.792803], [1.193062, 3.279662, 22.009268], [3.531759, 1.692535, 22.141653], [1.201588, 0.283741, 23.287752], [3.538188, 4.205669, 23.797293], [1.20205, 2.758775, 24.645194], [3.539857, 1.245328, 25.267518], [1.201441, 5.247172, 26.01065], [3.541838, 3.755549, 26.708804], [1.20331, 2.256175, 27.419677], [3.541665, 0.768871, 28.120176], [5.883422, 4.745347, 0.393721], [8.227456, 3.269746, 1.117179], [5.887838, 1.768312, 1.794645], [8.229824, 0.286567, 2.49608], [5.918164, 4.254666, 3.261626], [8.238085, 2.739408, 3.973321], [5.809131, 1.272191, 4.650794], [8.256981, 5.277903, 5.148482], [5.906789, 3.837567, 6.347583], [7.659066, 1.926004, 6.396983], [1.184338, 0.550235, 20.670088], [8.197143, 4.440736, 20.55958], [1.178222, 3.039115, 19.393415], [8.190352, 1.474593, 18.895334], [1.173207, 0.027641, 18.037126], [8.187947, 3.995283, 17.416413], [1.171112, 2.518779, 16.675553], [8.184881, 1.031986, 15.975489], [1.16772, 5.007394, 15.269668], [8.18438, 3.528995, 14.545648], [1.163666, 2.024237, 13.861109], [8.182826, 0.551278, 13.129107], [1.160248, 4.516992, 12.43956], [8.19239, 3.037034, 11.708671], [1.163026, 1.557544, 11.011], [8.182906, 5.55413, 10.36137], [1.125742, 4.038589, 9.506762], [8.186268, 2.535866, 8.823174], [1.230168, 1.138654, 7.949476], [8.235419, 5.132054, 7.79184]]}}, {"cell": "Σ11(332) tilt boundary with one Cl", "site": "interstitial, with the grains slid, 6 neighbours at 2.37–2.51 Å and the next at 3.26", "energy_from_the_grain_eV": -0.772, "k_mesh": [4, 6, 1], "energy_eV": -796620.19569858, "stress_GPa": [[-2.941, -0.0506, -0.0366], [-0.0506, -2.0198, 0.2012], [-0.0366, 0.2012, -2.5519]], "total_site_moment_bohr_magnetons": 0.0, "start_made_by": "relaxation in the learned potential PET-OMat", "start_angstrom": {"symbols": ["Ta", "Ta", "Ta", "Ta", "Ta", "Ta", "Ta", "Ta", "Ta", "Ta", "Ta", "Ta", "Ta", "Ta", "Ta", "Ta", "Ta", "Ta", "Ta", "Ta", "Ta", "Ta", "Ta", "Ta", "Ta", "Ta", "Ta", "Ta", "Ta", "Ta", "Ta", "Ta", "Ta", "Ta", "Ta", "Ta", "Ta", "Ta", "Ta", "Ta", "Ta", "Ta", "Ta", "Ta", "Ta", "Ta", "Ta", "Ta", "Ta", "Ta", "Ta", "Ta", "Ta", "Ta", "Ta", "Ta", "Ta", "Ta", "Ta", "Ta", "Ta", "Ta", "Ta", "Ta", "Ta", "Ta", "Ta", "Ta", "Ta", "Ta", "Ta", "Ta", "Ta", "Ta", "Ta", "Ta", "Ta", "Ta", "Ta", "Ta", "Cl"], "cell": [[9.348517, 0.0, 0.0], [0.0, 5.481054, 0.0], [0.0, 0.0, 28.438871]], "positions": [[5.835507, 2.705102, 21.904329], [8.184691, 1.194172, 22.4063], [5.867993, -0.312197, 23.231191], [8.18414, 3.698311, 23.910892], [5.866053, 2.192593, 24.627354], [8.18228, 0.713077, 25.331492], [5.854655, 4.69622, 26.023698], [8.18387, 3.214573, 26.725872], [5.852629, 1.721616, 27.439027], [8.186351, 0.221278, 28.09957], [1.173607, 4.232801, 0.427176], [3.513899, 2.711201, 0.997843], [1.180773, 1.270999, 1.868806], [3.519757, -0.295679, 2.330369], [1.190221, 3.792341, 3.461318], [3.527662, 2.223403, 3.621779], [1.198885, 1.078869, 5.072461], [3.536802, 4.995303, 4.950906], [1.200092, 4.068197, 6.700844], [3.540435, 2.50082, 6.206383], [5.936884, 0.265276, 20.543212], [3.511441, 4.146861, 21.13632], [5.870691, 3.334814, 19.287204], [3.449996, 1.42012, 19.903305], [5.851379, 0.53063, 17.858582], [3.476885, 4.594268, 17.175134], [6.028289, 3.130091, 16.454768], [3.504667, 1.531655, 15.686219], [5.889627, 5.564313, 15.131061], [3.539127, 4.057671, 14.404726], [5.900226, 2.542278, 13.749785], [3.534838, 1.039476, 12.989948], [5.903961, 5.019557, 12.374403], [3.536518, 3.547786, 11.635307], [5.888197, 2.029906, 10.98104], [3.538595, 6.036672, 10.24495], [5.881025, 4.51946, 9.566016], [3.538119, 3.042319, 8.857497], [5.878727, 1.552433, 8.083107], [3.538978, 5.517158, 7.548969], [1.176715, 2.689442, 21.868507], [3.497747, 1.167533, 22.583061], [1.140703, -0.322154, 23.218112], [3.501685, 3.706684, 23.962231], [1.144326, 2.188609, 24.617238], [3.504106, 0.722288, 25.370072], [1.159326, 4.693683, 26.018229], [3.507123, 3.22197, 26.738017], [1.167614, 1.721047, 27.435614], [3.510137, 0.224348, 28.105679], [5.854838, 4.233581, 0.428395], [8.189197, 2.706689, 0.998371], [5.856609, 1.271155, 1.870158], [8.194913, -0.297706, 2.329557], [5.865124, 3.792483, 3.461916], [8.20225, 2.222209, 3.623373], [5.873516, 1.079427, 5.073452], [8.210669, 4.994018, 4.952261], [5.876945, 4.068685, 6.70154], [8.214466, 2.497288, 6.209017], [1.063172, 0.216339, 20.523015], [8.183977, 4.129745, 20.991094], [1.304744, 3.270436, 19.213258], [8.211162, 1.805793, 19.157637], [1.204242, 0.605286, 17.872994], [8.230273, 4.528159, 17.674686], [1.137038, 3.10473, 16.498393], [8.224302, 1.508707, 15.980141], [1.181394, 5.550847, 15.137316], [8.210922, 4.028869, 14.538272], [1.18279, 2.536767, 13.756087], [8.216632, 1.042385, 13.086006], [1.171404, 5.017209, 12.373731], [8.214889, 3.532083, 11.668175], [1.188148, 2.027443, 10.979583], [8.212182, 6.028932, 10.266112], [1.194518, 4.518766, 9.566321], [8.21266, 3.037063, 8.864771], [1.197403, 1.551985, 8.082011], [8.213387, 5.512526, 7.553155], [4.113017, 2.372014, 17.859442]]}, "relaxed_by_dft_angstrom": {"symbols": ["Ta", "Ta", "Ta", "Ta", "Ta", "Ta", "Ta", "Ta", "Ta", "Ta", "Ta", "Ta", "Ta", "Ta", "Ta", "Ta", "Ta", "Ta", "Ta", "Ta", "Ta", "Ta", "Ta", "Ta", "Ta", "Ta", "Ta", "Ta", "Ta", "Ta", "Ta", "Ta", "Ta", "Ta", "Ta", "Ta", "Ta", "Ta", "Ta", "Ta", "Ta", "Ta", "Ta", "Ta", "Ta", "Ta", "Ta", "Ta", "Ta", "Ta", "Ta", "Ta", "Ta", "Ta", "Ta", "Ta", "Ta", "Ta", "Ta", "Ta", "Ta", "Ta", "Ta", "Ta", "Ta", "Ta", "Ta", "Ta", "Ta", "Ta", "Ta", "Ta", "Ta", "Ta", "Ta", "Ta", "Ta", "Ta", "Ta", "Ta", "Cl"], "cell": [[9.348517, 0.0, 0.0], [0.0, 5.481054, 0.0], [0.0, 0.0, 28.438871]], "positions": [[5.868759, 2.700308, 21.888575], [8.201805, 1.199017, 22.4704], [5.89005, -0.3045, 23.252977], [8.201037, 3.699099, 23.901587], [5.887505, 2.198934, 24.631312], [8.195492, 0.706037, 25.325874], [5.864436, 4.698218, 26.028367], [8.194499, 3.212628, 26.714902], [5.857807, 1.717638, 27.42553], [8.192061, 0.225344, 28.105727], [1.178986, 4.232714, 0.417944], [3.518143, 2.729015, 1.005701], [1.181288, 1.278835, 1.873957], [3.516671, -0.271289, 2.341995], [1.186557, 3.812282, 3.508315], [3.523437, 2.233609, 3.606215], [1.190602, 1.093932, 5.066992], [3.530066, 4.999054, 4.925627], [1.195313, 4.062762, 6.687216], [3.533094, 2.512108, 6.188951], [5.956455, 0.253161, 20.5326], [3.530338, 4.148454, 21.126707], [5.885122, 3.326901, 19.251605], [3.469587, 1.416698, 19.947537], [5.821438, 0.536335, 17.843964], [3.450114, 4.569051, 17.166605], [5.986934, 3.13602, 16.436635], [3.488854, 1.514398, 15.702051], [5.895921, 5.563484, 15.124969], [3.529735, 4.0503, 14.409559], [5.908633, 2.537311, 13.728343], [3.529997, 1.035041, 12.987541], [5.900539, 5.026748, 12.352262], [3.533632, 3.536161, 11.643365], [5.885088, 2.03021, 10.956696], [3.533663, 6.024539, 10.247625], [5.876708, 4.522138, 9.560501], [3.535361, 3.035334, 8.872765], [5.875677, 1.547012, 8.13476], [3.537588, 5.522346, 7.530827], [1.188503, 2.691591, 21.857151], [3.521352, 1.172131, 22.625839], [1.154454, -0.309196, 23.246795], [3.522627, 3.706899, 23.952645], [1.156697, 2.198096, 24.624567], [3.518871, 0.71758, 25.357629], [1.173129, 4.693696, 26.022769], [3.518475, 3.218952, 26.727574], [1.177692, 1.714636, 27.422704], [3.516184, 0.232003, 28.108526], [5.856296, 4.233896, 0.415892], [8.192153, 2.722839, 1.008421], [5.857564, 1.278801, 1.87668], [8.194361, -0.276584, 2.344411], [5.858466, 3.813637, 3.505183], [8.194442, 2.233531, 3.602853], [5.86583, 1.097037, 5.074434], [8.201717, 4.994943, 4.925245], [5.871498, 4.062564, 6.689025], [8.2097, 2.507311, 6.184823], [1.083489, 0.219794, 20.537608], [8.200315, 4.118833, 20.957992], [1.273626, 3.264495, 19.200882], [8.203811, 1.763217, 19.193255], [1.172947, 0.568078, 17.885065], [8.195554, 4.512654, 17.655481], [1.118102, 3.087209, 16.508449], [8.200352, 1.520305, 15.988161], [1.160952, 5.547987, 15.150416], [8.205912, 4.030644, 14.539217], [1.170184, 2.534467, 13.751727], [8.217316, 1.041619, 13.081451], [1.169267, 5.020816, 12.356113], [8.215492, 3.528388, 11.667078], [1.187119, 2.029183, 10.959354], [8.212441, 6.020773, 10.266541], [1.193208, 4.519512, 9.561013], [8.211482, 3.029101, 8.87582], [1.198239, 1.545165, 8.131853], [8.209998, 5.517229, 7.525855], [4.105929, 2.361888, 17.864588]]}}, {"cell": "Σ11(332) tilt boundary with one Cl", "site": "in place of one Ta, 0.6 Å from site 3, 6 neighbours at 2.47–2.62 Å and the next at 3.40", "energy_from_the_grain_eV": -0.772, "k_mesh": [4, 6, 1], "energy_eV": -786676.0459666708, "stress_GPa": [[-0.9694, -0.0, -0.0], [-0.0, -0.1741, 0.013], [-0.0, 0.013, 1.431]], "total_site_moment_bohr_magnetons": 0.0, "start_made_by": "relaxation in the learned potential PET-OMat", "start_angstrom": {"symbols": ["Ta", "Ta", "Ta", "Ta", "Ta", "Ta", "Ta", "Ta", "Ta", "Ta", "Ta", "Ta", "Ta", "Ta", "Ta", "Ta", "Ta", "Ta", "Ta", "Ta", "Ta", "Ta", "Ta", "Ta", "Ta", "Ta", "Ta", "Ta", "Ta", "Ta", "Ta", "Ta", "Ta", "Ta", "Ta", "Ta", "Ta", "Ta", "Ta", "Ta", "Ta", "Ta", "Ta", "Ta", "Ta", "Ta", "Ta", "Ta", "Ta", "Ta", "Ta", "Ta", "Ta", "Ta", "Ta", "Ta", "Ta", "Cl", "Ta", "Ta", "Ta", "Ta", "Ta", "Ta", "Ta", "Ta", "Ta", "Ta", "Ta", "Ta", "Ta", "Ta", "Ta", "Ta", "Ta", "Ta", "Ta", "Ta", "Ta", "Ta"], "cell": [[9.348517, 0.0, 0.0], [0.0, 5.481054, 0.0], [0.0, 0.0, 28.438871]], "positions": [[5.857023, 3.010012, 21.901193], [8.193998, 1.435249, 22.323362], [5.856542, -0.00808, 23.203769], [8.193998, 3.96903, 23.833469], [5.857849, 2.48002, 24.585887], [8.193998, 0.995369, 25.295093], [5.858266, 4.974269, 25.981381], [8.193998, 3.497191, 26.704791], [5.852424, 1.990849, 27.400515], [8.193998, 0.503718, 28.110819], [1.176789, 4.49393, 0.368785], [3.519739, 2.985287, 1.056668], [1.163442, 1.495384, 1.817197], [3.519739, 0.003481, 2.441863], [1.215533, 4.000578, 3.241248], [3.519739, 2.504285, 3.781987], [1.206509, 1.120745, 4.844187], [3.519739, 5.044793, 5.119346], [1.230587, 3.798112, 6.582011], [3.519739, 2.221434, 6.384847], [5.857489, 0.518922, 20.571243], [3.519739, 4.412082, 20.787668], [5.857352, 3.270531, 19.286814], [3.519739, 1.699283, 19.096334], [5.85824, 0.293724, 17.956168], [3.519739, 4.205863, 17.475903], [5.859902, 2.769153, 16.621368], [3.519739, 1.246342, 16.018446], [5.860782, 5.253357, 15.251263], [3.519739, 3.751469, 14.57699], [5.863706, 2.255647, 13.866544], [3.519739, 0.769466, 13.167185], [5.866357, 4.745199, 12.460829], [3.519739, 3.262029, 11.75779], [5.869388, 1.767712, 11.047271], [3.519739, 5.755294, 10.380807], [5.876282, 4.285077, 9.5988], [3.519739, 2.751906, 9.011052], [5.888587, 1.310173, 8.079999], [3.519739, 5.208398, 7.734806], [1.182456, 3.010012, 21.901193], [3.519739, 1.435281, 22.322193], [1.182937, -0.00808, 23.203769], [3.519739, 3.967734, 23.833585], [1.18163, 2.48002, 24.585887], [3.519739, 0.995716, 25.290824], [1.181213, 4.974269, 25.981381], [3.519739, 3.495482, 26.70563], [1.187055, 1.990849, 27.400515], [3.519739, 0.50059, 28.110188], [5.86269, 4.49393, 0.368785], [8.193998, 3.002952, 1.057013], [5.876037, 1.495384, 1.817197], [8.193998, -0.03057, 2.483564], [5.823946, 4.000578, 3.241248], [8.193998, 2.594671, 3.700072], [5.83297, 1.120745, 4.844187], [8.193998, 5.766271, 5.002087], [5.808892, 3.798112, 6.582011], [8.193998, 2.445822, 6.340811], [1.18199, 0.518922, 20.571243], [8.193998, 4.412406, 20.786573], [1.182127, 3.270531, 19.286814], [8.193998, 1.700536, 19.092401], [1.181239, 0.293724, 17.956168], [8.193998, 4.208757, 17.472554], [1.179577, 2.769153, 16.621368], [8.193998, 1.249495, 16.010046], [1.178697, 5.253357, 15.251263], [8.193998, 3.75765, 14.565865], [1.175772, 2.255647, 13.866544], [8.193998, 0.775087, 13.136932], [1.173122, 4.745199, 12.460829], [8.193998, 3.2789, 11.719382], [1.170091, 1.767712, 11.047271], [8.193998, 5.767603, 10.288902], [1.163197, 4.285077, 9.5988], [8.193998, 2.803539, 8.928124], [1.150892, 1.310173, 8.079999], [8.193998, 5.237741, 7.467769]]}, "relaxed_by_dft_angstrom": {"symbols": ["Ta", "Ta", "Ta", "Ta", "Ta", "Ta", "Ta", "Ta", "Ta", "Ta", "Ta", "Ta", "Ta", "Ta", "Ta", "Ta", "Ta", "Ta", "Ta", "Ta", "Ta", "Ta", "Ta", "Ta", "Ta", "Ta", "Ta", "Ta", "Ta", "Ta", "Ta", "Ta", "Ta", "Ta", "Ta", "Ta", "Ta", "Ta", "Ta", "Ta", "Ta", "Ta", "Ta", "Ta", "Ta", "Ta", "Ta", "Ta", "Ta", "Ta", "Ta", "Ta", "Ta", "Ta", "Ta", "Ta", "Ta", "Cl", "Ta", "Ta", "Ta", "Ta", "Ta", "Ta", "Ta", "Ta", "Ta", "Ta", "Ta", "Ta", "Ta", "Ta", "Ta", "Ta", "Ta", "Ta", "Ta", "Ta", "Ta", "Ta"], "cell": [[9.348517, 0.0, 0.0], [0.0, 5.481054, 0.0], [0.0, 0.0, 28.438871]], "positions": [[5.856396, 3.004663, 21.867249], [8.193998, 1.446993, 22.38253], [5.856668, -0.000537, 23.225377], [8.193998, 3.969444, 23.84553], [5.858266, 2.490223, 24.590407], [8.193998, 1.00284, 25.293711], [5.854896, 4.982618, 26.003118], [8.193998, 3.499386, 26.706292], [5.85465, 1.993017, 27.407241], [8.193998, 0.5121, 28.110649], [1.179448, 4.49094, 0.377411], [3.519739, 2.97673, 1.074962], [1.162542, 1.485071, 1.831983], [3.519739, 0.001124, 2.449032], [1.221105, 4.003147, 3.27352], [3.519739, 2.506118, 3.798662], [1.194153, 1.126431, 4.853397], [3.519739, 5.077332, 5.111897], [1.220961, 3.828579, 6.520751], [3.519739, 2.24882, 6.411529], [5.857293, 0.520428, 20.588398], [3.519739, 4.412413, 20.728209], [5.856571, 3.275923, 19.249561], [3.519739, 1.684942, 19.140784], [5.85869, 0.285274, 17.973216], [3.519739, 4.199832, 17.478597], [5.860679, 2.75348, 16.617476], [3.519739, 1.23982, 16.004549], [5.860491, 5.243955, 15.254834], [3.519739, 3.750696, 14.56049], [5.865655, 2.254575, 13.850841], [3.519739, 0.76433, 13.158556], [5.868508, 4.753701, 12.442654], [3.519739, 3.252559, 11.761185], [5.870522, 1.763954, 11.019454], [3.519739, 5.735232, 10.3881], [5.866565, 4.282197, 9.589091], [3.519739, 2.723991, 9.033897], [5.893578, 1.282564, 8.085187], [3.519739, 5.203007, 7.73039], [1.183082, 3.004663, 21.867249], [3.519739, 1.446575, 22.382095], [1.182811, -0.000537, 23.225377], [3.519739, 3.968056, 23.850404], [1.181213, 2.490223, 24.590407], [3.519739, 1.000071, 25.291318], [1.184582, 4.982618, 26.003118], [3.519739, 3.491855, 26.705715], [1.184828, 1.993017, 27.407241], [3.519739, 0.491951, 28.11564], [5.86003, 4.49094, 0.377411], [8.193998, 3.017261, 1.070143], [5.876937, 1.485071, 1.831983], [8.193998, -0.015857, 2.497753], [5.818373, 4.003147, 3.27352], [8.193998, 2.594253, 3.721633], [5.845326, 1.126431, 4.853397], [8.193998, 5.764963, 4.951005], [5.818517, 3.828579, 6.520751], [8.193998, 2.44297, 6.362542], [1.182186, 0.520428, 20.588398], [8.193998, 4.41481, 20.732596], [1.182908, 3.275923, 19.249561], [8.193998, 1.6844, 19.139131], [1.180789, 0.285274, 17.973216], [8.193998, 4.200222, 17.477583], [1.1788, 2.75348, 16.617476], [8.193998, 1.240114, 15.996514], [1.178988, 5.243955, 15.254834], [8.193998, 3.759971, 14.55471], [1.173823, 2.254575, 13.850841], [8.193998, 0.781872, 13.127503], [1.170971, 4.753701, 12.442654], [8.193998, 3.278392, 11.707648], [1.168957, 1.763954, 11.019454], [8.193998, 5.764325, 10.280687], [1.172913, 4.282197, 9.589091], [8.193998, 2.812812, 8.939628], [1.1459, 1.282564, 8.085187], [8.193998, 5.251131, 7.390549]]}}, {"cell": "clean Σ5(310) tilt boundary", "k_mesh": [3, 3, 2], "energy_eV": -1073966.1591123475, "stress_GPa": [[4.445, -0.6152, -0.0], [-0.6152, 2.4712, -0.0], [-0.0, -0.0, -0.3537]], "total_site_moment_bohr_magnetons": 0.0, "start_made_by": "relaxation in the learned potential PET-OMat", "start_angstrom": {"symbols": ["Ta", "Ta", "Ta", "Ta", "Ta", "Ta", "Ta", "Ta", "Ta", "Ta", "Ta", "Ta", "Ta", "Ta", "Ta", "Ta", "Ta", "Ta", "Ta", "Ta", "Ta", "Ta", "Ta", "Ta", "Ta", "Ta", "Ta", "Ta", "Ta", "Ta", "Ta", "Ta", "Ta", "Ta", "Ta", "Ta", "Ta", "Ta", "Ta", "Ta", "Ta", "Ta", "Ta", "Ta", "Ta", "Ta", "Ta", "Ta", "Ta", "Ta", "Ta", "Ta", "Ta", "Ta", "Ta", "Ta", "Ta", "Ta", "Ta", "Ta", "Ta", "Ta", "Ta", "Ta", "Ta", "Ta", "Ta", "Ta", "Ta", "Ta", "Ta", "Ta", "Ta", "Ta", "Ta", "Ta", "Ta", "Ta", "Ta", "Ta", "Ta", "Ta", "Ta", "Ta", "Ta", "Ta", "Ta", "Ta", "Ta", "Ta", "Ta", "Ta", "Ta", "Ta", "Ta", "Ta", "Ta", "Ta", "Ta", "Ta", "Ta", "Ta", "Ta", "Ta", "Ta", "Ta", "Ta", "Ta"], "cell": [[9.9156, 0.0, 0.0], [0.0, 10.45196, 0.0], [0.0, 0.0, 19.384134]], "positions": [[1.905677, 3.169323, 15.113275], [3.270764, 1.072866, 16.340495], [3.306898, 4.195458, 17.277204], [1.675744, 2.128927, 18.342843], [9.922451, 0.007897, 19.390489], [3.295758, 3.112848, 1.054], [1.664604, 1.046316, 2.11964], [1.700738, 4.168909, 3.056348], [3.065825, 2.072451, 4.283569], [1.079377, 0.556333, 13.975636], [4.097064, 3.685856, 12.748415], [2.480598, 1.582468, 11.811707], [2.502044, 4.741917, 10.746067], [0.833151, 2.620887, 9.698422], [2.469458, 0.499858, 8.650776], [2.490904, 3.659306, 7.585136], [0.874438, 1.555919, 6.648428], [3.892125, 4.685441, 5.421208], [3.558277, 8.395303, 15.113275], [4.923364, 6.298846, 16.340495], [4.959498, 9.421438, 17.277204], [3.328344, 7.354907, 18.342843], [1.659451, 5.233877, 19.390489], [4.948358, 8.338828, 1.054], [3.317204, 6.272296, 2.11964], [3.353338, 9.394889, 3.056348], [4.718425, 7.298431, 4.283569], [2.731977, 5.782313, 13.975636], [5.749664, 8.911836, 12.748415], [4.133198, 6.808448, 11.811707], [4.154644, 9.967897, 10.746067], [2.485751, 7.846867, 9.698422], [4.122058, 5.725838, 8.650776], [4.143504, 8.885286, 7.585136], [2.527038, 6.781899, 6.648428], [5.544725, 9.911421, 5.421208], [5.210877, 3.169323, 15.113275], [6.575964, 1.072866, 16.340495], [6.612098, 4.195458, 17.277204], [4.980944, 2.128927, 18.342843], [3.312051, 0.007897, 19.390489], [6.600958, 3.112848, 1.054], [4.969804, 1.046316, 2.11964], [5.005938, 4.168909, 3.056348], [6.371025, 2.072451, 4.283569], [4.384577, 0.556333, 13.975636], [7.402264, 3.685856, 12.748415], [5.785798, 1.582468, 11.811707], [5.807244, 4.741917, 10.746067], [4.138351, 2.620887, 9.698422], [5.774658, 0.499858, 8.650776], [5.796104, 3.659306, 7.585136], [4.179638, 1.555919, 6.648428], [7.197325, 4.685441, 5.421208], [6.863477, 8.395303, 15.113275], [8.228564, 6.298846, 16.340495], [8.264698, 9.421438, 17.277204], [6.633544, 7.354907, 18.342843], [4.964651, 5.233877, 19.390489], [8.253558, 8.338828, 1.054], [6.622404, 6.272296, 2.11964], [6.658538, 9.394889, 3.056348], [8.023625, 7.298431, 4.283569], [6.037177, 5.782313, 13.975636], [9.054864, 8.911836, 12.748415], [7.438398, 6.808448, 11.811707], [7.459844, 9.967897, 10.746067], [5.790951, 7.846867, 9.698422], [7.427258, 5.725838, 8.650776], [7.448704, 8.885286, 7.585136], [5.832238, 6.781899, 6.648428], [8.849925, 9.911421, 5.421208], [8.516077, 3.169323, 15.113275], [9.881164, 1.072866, 16.340495], [9.917298, 4.195458, 17.277204], [8.286144, 2.128927, 18.342843], [6.617251, 0.007897, 19.390489], [9.906158, 3.112848, 1.054], [8.275004, 1.046316, 2.11964], [8.311138, 4.168909, 3.056348], [9.676225, 2.072451, 4.283569], [7.689777, 0.556333, 13.975636], [0.791864, 3.685856, 12.748415], [9.090998, 1.582468, 11.811707], [9.112444, 4.741917, 10.746067], [7.443551, 2.620887, 9.698422], [9.079858, 0.499858, 8.650776], [9.101304, 3.659306, 7.585136], [7.484838, 1.555919, 6.648428], [0.586925, 4.685441, 5.421208], [0.253077, 8.395303, 15.113275], [1.618164, 6.298846, 16.340495], [1.654298, 9.421438, 17.277204], [0.023144, 7.354907, 18.342843], [8.269851, 5.233877, 19.390489], [1.643158, 8.338828, 1.054], [9.927604, 6.272296, 2.11964], [0.048138, 9.394889, 3.056348], [1.413225, 7.298431, 4.283569], [9.342377, 5.782313, 13.975636], [2.444464, 8.911836, 12.748415], [0.827998, 6.808448, 11.811707], [0.849444, 9.967897, 10.746067], [9.096151, 7.846867, 9.698422], [0.816858, 5.725838, 8.650776], [0.838304, 8.885286, 7.585136], [9.137438, 6.781899, 6.648428], [2.239525, 9.911421, 5.421208]]}, "relaxed_by_dft_angstrom": {"symbols": ["Ta", "Ta", "Ta", "Ta", "Ta", "Ta", "Ta", "Ta", "Ta", "Ta", "Ta", "Ta", "Ta", "Ta", "Ta", "Ta", "Ta", "Ta", "Ta", "Ta", "Ta", "Ta", "Ta", "Ta", "Ta", "Ta", "Ta", "Ta", "Ta", "Ta", "Ta", "Ta", "Ta", "Ta", "Ta", "Ta", "Ta", "Ta", "Ta", "Ta", "Ta", "Ta", "Ta", "Ta", "Ta", "Ta", "Ta", "Ta", "Ta", "Ta", "Ta", "Ta", "Ta", "Ta", "Ta", "Ta", "Ta", "Ta", "Ta", "Ta", "Ta", "Ta", "Ta", "Ta", "Ta", "Ta", "Ta", "Ta", "Ta", "Ta", "Ta", "Ta", "Ta", "Ta", "Ta", "Ta", "Ta", "Ta", "Ta", "Ta", "Ta", "Ta", "Ta", "Ta", "Ta", "Ta", "Ta", "Ta", "Ta", "Ta", "Ta", "Ta", "Ta", "Ta", "Ta", "Ta", "Ta", "Ta", "Ta", "Ta", "Ta", "Ta", "Ta", "Ta", "Ta", "Ta", "Ta", "Ta"], "cell": [[9.9156, 0.0, 0.0], [0.0, 10.45196, 0.0], [0.0, 0.0, 19.384134]], "positions": [[1.894236, 3.07881, 15.076923], [3.283706, 1.064273, 16.367725], [3.313852, 4.16955, 17.258926], [1.668382, 2.124021, 18.364263], [9.922451, 0.007897, 19.390489], [3.30312, 3.117753, 1.03258], [1.65765, 1.072225, 2.137918], [1.687796, 4.177501, 3.029118], [3.077266, 2.162964, 4.31992], [1.067936, 0.46582, 14.011987], [4.110006, 3.677263, 12.721185], [2.487552, 1.55656, 11.829985], [2.494682, 4.737011, 10.724647], [0.833151, 2.620887, 9.698422], [2.47682, 0.504763, 8.672196], [2.48395, 3.685215, 7.566859], [0.861496, 1.564511, 6.675658], [3.903566, 4.775954, 5.384856], [3.546836, 8.30479, 15.076923], [4.936306, 6.290253, 16.367725], [4.966452, 9.39553, 17.258926], [3.320982, 7.350001, 18.364263], [1.659451, 5.233877, 19.390489], [4.95572, 8.343733, 1.03258], [3.31025, 6.298205, 2.137918], [3.340396, 9.403481, 3.029118], [4.729866, 7.388944, 4.31992], [2.720536, 5.6918, 14.011987], [5.762606, 8.903243, 12.721185], [4.140152, 6.78254, 11.829985], [4.147282, 9.962991, 10.724647], [2.485751, 7.846867, 9.698422], [4.12942, 5.730743, 8.672196], [4.13655, 8.911195, 7.566859], [2.514096, 6.790491, 6.675658], [5.556166, 10.001934, 5.384856], [5.199436, 3.07881, 15.076923], [6.588906, 1.064273, 16.367725], [6.619052, 4.16955, 17.258926], [4.973582, 2.124021, 18.364263], [3.312051, 0.007897, 19.390489], [6.60832, 3.117753, 1.03258], [4.96285, 1.072225, 2.137918], [4.992996, 4.177501, 3.029118], [6.382466, 2.162964, 4.31992], [4.373136, 0.46582, 14.011987], [7.415206, 3.677263, 12.721185], [5.792752, 1.55656, 11.829985], [5.799882, 4.737011, 10.724647], [4.138351, 2.620887, 9.698422], [5.78202, 0.504763, 8.672196], [5.78915, 3.685215, 7.566859], [4.166696, 1.564511, 6.675658], [7.208766, 4.775954, 5.384856], [6.852036, 8.30479, 15.076923], [8.241506, 6.290253, 16.367725], [8.271652, 9.39553, 17.258926], [6.626182, 7.350001, 18.364263], [4.964651, 5.233877, 19.390489], [8.26092, 8.343733, 1.03258], [6.61545, 6.298205, 2.137918], [6.645596, 9.403481, 3.029118], [8.035066, 7.388944, 4.31992], [6.025736, 5.6918, 14.011987], [9.067806, 8.903243, 12.721185], [7.445352, 6.78254, 11.829985], [7.452482, 9.962991, 10.724647], [5.790951, 7.846867, 9.698422], [7.43462, 5.730743, 8.672196], [7.44175, 8.911195, 7.566859], [5.819296, 6.790491, 6.675658], [8.861366, 10.001934, 5.384856], [8.504636, 3.07881, 15.076923], [9.894106, 1.064273, 16.367725], [9.924252, 4.16955, 17.258926], [8.278782, 2.124021, 18.364263], [6.617251, 0.007897, 19.390489], [9.91352, 3.117753, 1.03258], [8.26805, 1.072225, 2.137918], [8.298196, 4.177501, 3.029118], [9.687666, 2.162964, 4.31992], [7.678336, 0.46582, 14.011987], [0.804806, 3.677263, 12.721185], [9.097952, 1.55656, 11.829985], [9.105082, 4.737011, 10.724647], [7.443551, 2.620887, 9.698422], [9.08722, 0.504763, 8.672196], [9.09435, 3.685215, 7.566859], [7.471896, 1.564511, 6.675658], [0.598366, 4.775954, 5.384856], [0.241636, 8.30479, 15.076923], [1.631106, 6.290253, 16.367725], [1.661252, 9.39553, 17.258926], [0.015782, 7.350001, 18.364263], [8.269851, 5.233877, 19.390489], [1.65052, 8.343733, 1.03258], [9.92065, 6.298205, 2.137918], [0.035196, 9.403481, 3.029118], [1.424666, 7.388944, 4.31992], [9.330936, 5.6918, 14.011987], [2.457406, 8.903243, 12.721185], [0.834952, 6.78254, 11.829985], [0.842082, 9.962991, 10.724647], [9.096151, 7.846867, 9.698422], [0.82422, 5.730743, 8.672196], [0.83135, 8.911195, 7.566859], [9.124496, 6.790491, 6.675658], [2.250966, 10.001934, 5.384856]]}}, {"cell": "Σ5(310) tilt boundary with one Cl", "site": "interstitial, with the grains slid, 8 neighbours at 2.47–2.61 Å and the next at 3.45", "energy_from_the_grain_eV": -2.806, "k_mesh": [3, 3, 2], "energy_eV": -1075051.1847048947, "stress_GPa": [[1.4164, 0.0002, -0.0077], [0.0002, 0.7208, 0.508], [-0.0077, 0.508, 0.1235]], "total_site_moment_bohr_magnetons": 0.0, "start_made_by": "relaxation in the learned potential PET-OMat", "start_angstrom": {"symbols": ["Ta", "Ta", "Ta", "Ta", "Ta", "Ta", "Ta", "Ta", "Ta", "Ta", "Ta", "Ta", "Ta", "Ta", "Ta", "Ta", "Ta", "Ta", "Ta", "Ta", "Ta", "Ta", "Ta", "Ta", "Ta", "Ta", "Ta", "Ta", "Ta", "Ta", "Ta", "Ta", "Ta", "Ta", "Ta", "Ta", "Ta", "Ta", "Ta", "Ta", "Ta", "Ta", "Ta", "Ta", "Ta", "Ta", "Ta", "Ta", "Ta", "Ta", "Ta", "Ta", "Ta", "Ta", "Ta", "Ta", "Ta", "Ta", "Ta", "Ta", "Ta", "Ta", "Ta", "Ta", "Ta", "Ta", "Ta", "Ta", "Ta", "Ta", "Ta", "Ta", "Ta", "Ta", "Ta", "Ta", "Ta", "Ta", "Ta", "Ta", "Ta", "Ta", "Ta", "Ta", "Ta", "Ta", "Ta", "Ta", "Ta", "Ta", "Ta", "Ta", "Ta", "Ta", "Ta", "Ta", "Ta", "Ta", "Ta", "Ta", "Ta", "Ta", "Ta", "Ta", "Ta", "Ta", "Ta", "Ta", "Cl"], "cell": [[9.9156, 0.0, 0.0], [0.0, 10.45196, 0.0], [0.0, 0.0, 19.384134]], "positions": [[1.822733, 3.101711, 15.095924], [3.238351, 1.101138, 16.330404], [3.245874, 4.231157, 17.229983], [1.586972, 2.183153, 18.329311], [9.827665, 0.083491, 19.375489], [3.193437, 3.204315, 0.995863], [1.518007, 1.176002, 2.088913], [1.522833, 4.350311, 2.936455], [2.801641, 2.456618, 4.373044], [1.118437, 0.413013, 14.02753], [4.149517, 3.603519, 12.708237], [2.551867, 1.472158, 11.836154], [2.563934, 4.646739, 10.729734], [0.912762, 2.524851, 9.722129], [2.585033, 0.409154, 8.681431], [2.589365, 3.550361, 7.583459], [0.953645, 1.457826, 6.637696], [4.151639, 4.661025, 5.504581], [3.471818, 8.331065, 15.100262], [4.892155, 6.329233, 16.327162], [4.903924, 9.451247, 17.227447], [3.252719, 7.40249, 18.325774], [1.572768, 5.297535, 19.359714], [4.880202, 8.417904, 0.991961], [3.21804, 6.412014, 2.085392], [3.166837, 9.390258, 2.921048], [4.678921, 7.376865, 4.341728], [2.772902, 5.629143, 14.030874], [5.800006, 8.835389, 12.720068], [4.206185, 6.689868, 11.848959], [4.219716, 9.877338, 10.74635], [2.570339, 7.737665, 9.739896], [4.220818, 5.615314, 8.68776], [4.234119, 8.765702, 7.644947], [2.611778, 6.683863, 6.640212], [6.014919, 9.67288, 5.685619], [5.116644, 3.105484, 15.103322], [6.542116, 1.102929, 16.323552], [6.549911, 4.23018, 17.232208], [4.89494, 2.178708, 18.336326], [3.208849, 0.071547, 19.345752], [6.519219, 3.202258, 0.992434], [4.835051, 1.199177, 1.982989], [4.886123, 4.299694, 2.970465], [6.331873, 2.41113, 4.339343], [4.414771, 0.416409, 14.023734], [7.453491, 3.602866, 12.704625], [5.857251, 1.468617, 11.835761], [5.868738, 4.644208, 10.731248], [4.220769, 2.517525, 9.710542], [5.903959, 0.400131, 8.69044], [5.9105, 3.544734, 7.570014], [4.26704, 1.461284, 6.716771], [7.427082, 4.751271, 5.46698], [6.797246, 8.321289, 15.097483], [8.199677, 6.326349, 16.341562], [8.20221, 9.457179, 17.240271], [6.547262, 7.405247, 18.338189], [4.883048, 5.299374, 19.361867], [8.160919, 8.424134, 1.015903], [6.529946, 6.398675, 2.113991], [6.55447, 9.479604, 3.016119], [7.93352, 7.540087, 4.363467], [6.09155, 5.62417, 14.036179], [9.110904, 8.832753, 12.710229], [7.507006, 6.691704, 11.843368], [7.524247, 9.882072, 10.744345], [5.863901, 7.7292, 9.755895], [7.54158, 5.612307, 8.675203], [7.610617, 8.746781, 7.662007], [5.895503, 6.677081, 6.684774], [9.170701, 9.876459, 5.53664], [8.42653, 3.107386, 15.098813], [9.846515, 1.104967, 16.329528], [9.858088, 4.22719, 17.231816], [8.197199, 2.179966, 18.328522], [6.535344, 0.074342, 19.353398], [9.807417, 3.179394, 0.986852], [8.149128, 1.172851, 2.110957], [8.210305, 4.249372, 2.972978], [9.573372, 2.252989, 4.360405], [7.736118, 0.405944, 14.026462], [0.839021, 3.609304, 12.7073], [9.164306, 1.471239, 11.834718], [9.175549, 4.648827, 10.724926], [7.528791, 2.526451, 9.720147], [9.199978, 0.428069, 8.67618], [9.195897, 3.544898, 7.566308], [7.576879, 1.439322, 6.633546], [0.864034, 4.64785, 5.494457], [0.161874, 8.336109, 15.104656], [1.586516, 6.331287, 16.330988], [1.593452, 9.455813, 17.231344], [-0.059458, 7.406843, 18.339211], [8.177913, 5.297302, 19.367896], [1.541664, 8.412359, 0.978471], [9.793299, 6.413383, 2.097813], [-0.070173, 9.487142, 2.980729], [1.328029, 7.481905, 4.349273], [9.373849, 5.641808, 14.030053], [2.493385, 8.834957, 12.712992], [0.901264, 6.689993, 11.840509], [0.918058, 9.884261, 10.735148], [9.18309, 7.737854, 9.740041], [0.924378, 5.614455, 8.661773], [0.948609, 8.762356, 7.617353], [9.232838, 6.658609, 6.635676], [2.441581, 9.791823, 5.535367], [4.500729, 10.987808, 4.352782]]}, "relaxed_by_dft_angstrom": {"symbols": ["Ta", "Ta", "Ta", "Ta", "Ta", "Ta", "Ta", "Ta", "Ta", "Ta", "Ta", "Ta", "Ta", "Ta", "Ta", "Ta", "Ta", "Ta", "Ta", "Ta", "Ta", "Ta", "Ta", "Ta", "Ta", "Ta", "Ta", "Ta", "Ta", "Ta", "Ta", "Ta", "Ta", "Ta", "Ta", "Ta", "Ta", "Ta", "Ta", "Ta", "Ta", "Ta", "Ta", "Ta", "Ta", "Ta", "Ta", "Ta", "Ta", "Ta", "Ta", "Ta", "Ta", "Ta", "Ta", "Ta", "Ta", "Ta", "Ta", "Ta", "Ta", "Ta", "Ta", "Ta", "Ta", "Ta", "Ta", "Ta", "Ta", "Ta", "Ta", "Ta", "Ta", "Ta", "Ta", "Ta", "Ta", "Ta", "Ta", "Ta", "Ta", "Ta", "Ta", "Ta", "Ta", "Ta", "Ta", "Ta", "Ta", "Ta", "Ta", "Ta", "Ta", "Ta", "Ta", "Ta", "Ta", "Ta", "Ta", "Ta", "Ta", "Ta", "Ta", "Ta", "Ta", "Ta", "Ta", "Ta", "Cl"], "cell": [[9.9156, 0.0, 0.0], [0.0, 10.45196, 0.0], [0.0, 0.0, 19.384134]], "positions": [[1.242573, 3.132926, 15.210514], [2.900975, 1.043037, 16.247023], [2.904036, 4.21213, 17.24604], [1.246421, 2.12004, 18.282572], [9.513731, 0.009606, 19.389155], [2.887488, 3.127309, 0.969679], [1.226113, 1.110993, 2.144196], [1.232255, 4.176995, 2.913976], [2.874648, 2.387821, 4.338876], [1.260578, 0.289837, 14.061139], [4.556824, 3.68733, 12.642674], [2.905431, 1.531413, 11.89186], [2.907182, 4.737811, 10.717064], [1.250552, 2.589289, 9.718153], [2.899161, 0.484044, 8.655733], [2.904336, 3.599115, 7.57837], [1.250449, 1.552827, 6.575485], [4.560693, 4.657929, 5.514502], [2.903531, 8.351884, 15.219765], [4.555931, 6.26858, 16.260088], [4.556493, 9.425127, 17.247675], [2.907542, 7.349409, 18.308042], [1.251321, 5.246953, 19.382833], [4.555669, 8.324978, 1.012421], [2.893597, 6.339516, 2.169296], [2.886288, 9.436918, 2.962781], [4.557889, 7.468924, 4.368258], [2.88961, 5.511794, 14.059172], [6.211058, 8.911543, 12.643361], [4.558516, 6.742988, 11.903443], [4.557663, 9.973987, 10.731881], [2.904641, 7.80032, 9.747931], [4.557536, 5.685996, 8.642361], [4.557379, 8.789226, 7.665377], [2.910537, 6.750573, 6.607051], [6.340045, 9.737738, 5.660888], [4.559681, 3.130517, 15.214813], [6.211346, 1.042228, 16.247438], [6.209831, 4.212427, 17.245392], [4.556534, 2.127637, 18.280393], [2.885481, 0.005522, 19.353094], [6.225543, 3.127377, 0.969606], [4.556544, 1.152737, 1.933233], [4.555896, 4.213742, 2.916921], [6.243228, 2.390158, 4.338579], [4.552026, 0.286927, 14.052476], [7.869038, 3.690043, 12.630801], [6.209113, 1.530855, 11.893423], [6.207527, 4.737002, 10.717261], [4.557565, 2.591061, 9.7122], [6.215805, 0.484314, 8.656462], [6.212167, 3.599788, 7.57859], [4.558594, 1.520011, 6.658155], [7.849623, 4.688453, 5.507836], [6.209367, 8.34708, 15.218538], [7.861526, 6.270191, 16.270498], [7.861235, 9.427275, 17.257272], [6.205675, 7.349071, 18.307885], [4.556087, 5.254047, 19.380913], [7.866618, 8.323285, 1.024701], [6.217502, 6.340287, 2.167933], [6.222652, 9.436439, 2.963034], [7.857863, 7.536976, 4.362527], [6.218445, 5.506676, 14.06369], [9.515679, 8.912717, 12.640319], [7.861013, 6.746678, 11.897265], [7.862937, 9.980237, 10.731077], [6.210613, 7.800043, 9.748482], [7.86357, 5.687195, 8.627497], [7.901776, 8.806341, 7.649676], [6.20652, 6.752294, 6.609023], [9.515243, 9.903457, 5.571217], [7.869389, 3.130056, 15.208161], [9.513595, 1.040743, 16.254962], [9.5146, 4.207678, 17.249179], [7.866897, 2.119787, 18.282769], [6.226924, 0.005659, 19.353224], [9.513904, 3.088837, 0.985981], [7.886457, 1.110865, 2.145083], [7.87611, 4.181166, 2.915433], [9.516767, 2.330928, 4.357849], [7.860968, 0.287566, 14.059046], [1.246357, 3.690867, 12.630434], [9.516045, 1.530278, 11.8934], [9.515139, 4.739402, 10.707551], [7.864499, 2.589203, 9.718536], [9.515524, 0.503662, 8.630426], [9.514629, 3.60476, 7.566728], [7.865326, 1.55324, 6.575972], [1.267328, 4.685496, 5.511984], [-0.399734, 8.353035, 15.221508], [1.252228, 6.270962, 16.271478], [1.251156, 9.427813, 17.257797], [-0.40175, 7.349721, 18.317698], [7.861403, 5.246967, 19.382433], [1.245555, 8.32278, 1.024305], [9.513892, 6.331583, 2.173786], [-0.402225, 9.40018, 2.965943], [1.252086, 7.535397, 4.364714], [9.515764, 5.522045, 14.065029], [2.902898, 8.910607, 12.642178], [1.251799, 6.747242, 11.895531], [1.251647, 9.980476, 10.729836], [9.515399, 7.800462, 9.73983], [1.252359, 5.686809, 8.626223], [1.214472, 8.806567, 7.648224], [9.516516, 6.745282, 6.593759], [2.778999, 9.737117, 5.659057], [4.558401, 10.918127, 4.310993]]}}, {"cell": "Σ5(310) tilt boundary with one Cl", "site": "interstitial, with like sites only 2.93 Å apart, 8 neighbours at 2.43–2.80 Å and the next at 3.67", "energy_from_the_grain_eV": -2.096, "k_mesh": [3, 3, 2], "energy_eV": -1075050.447190596, "stress_GPa": [[2.7596, -0.3595, 0.5154], [-0.3595, 1.0665, -0.3579], [0.5154, -0.3579, -1.4755]], "total_site_moment_bohr_magnetons": 0.0, "start_made_by": "relaxation in the learned potential PET-OMat", "start_angstrom": {"symbols": ["Ta", "Ta", "Ta", "Ta", "Ta", "Ta", "Ta", "Ta", "Ta", "Ta", "Ta", "Ta", "Ta", "Ta", "Ta", "Ta", "Ta", "Ta", "Ta", "Ta", "Ta", "Ta", "Ta", "Ta", "Ta", "Ta", "Ta", "Ta", "Ta", "Ta", "Ta", "Ta", "Ta", "Ta", "Ta", "Ta", "Ta", "Ta", "Ta", "Ta", "Ta", "Ta", "Ta", "Ta", "Ta", "Ta", "Ta", "Ta", "Ta", "Ta", "Ta", "Ta", "Ta", "Ta", "Ta", "Ta", "Ta", "Ta", "Ta", "Ta", "Ta", "Ta", "Ta", "Ta", "Ta", "Ta", "Ta", "Ta", "Ta", "Ta", "Ta", "Ta", "Ta", "Ta", "Ta", "Ta", "Ta", "Ta", "Ta", "Ta", "Ta", "Ta", "Ta", "Ta", "Ta", "Ta", "Ta", "Ta", "Ta", "Ta", "Ta", "Ta", "Ta", "Ta", "Ta", "Ta", "Ta", "Ta", "Ta", "Ta", "Ta", "Ta", "Ta", "Ta", "Ta", "Ta", "Ta", "Ta", "Cl"], "cell": [[9.9156, 0.0, 0.0], [0.0, 10.45196, 0.0], [0.0, 0.0, 19.384134]], "positions": [[1.435704, 3.388023, 15.388219], [3.213773, 1.137642, 16.402663], [3.255567, 4.256042, 17.345833], [1.576254, 2.18774, 18.382249], [9.863801, 0.063168, 19.403444], [3.249546, 3.16916, 1.059321], [1.613084, 1.128372, 2.144555], [1.660965, 4.221498, 3.033766], [3.04819, 2.202255, 4.330966], [1.118668, 0.23244, 14.027735], [4.269968, 3.70315, 12.620423], [2.599408, 1.440992, 11.676858], [2.552423, 4.674388, 10.691579], [0.902703, 2.561761, 9.662495], [2.546576, 0.455154, 8.646513], [2.541577, 3.635043, 7.540054], [0.910496, 1.527759, 6.639951], [3.976571, 4.748557, 5.408926], [3.426768, 8.345223, 15.132544], [4.878207, 6.345507, 16.364161], [4.893184, 9.486126, 17.271898], [3.270059, 7.4301, 18.393055], [1.61294, 5.317386, 19.455401], [4.908984, 8.403632, 1.039138], [3.263079, 6.362461, 2.164942], [3.312209, 9.452903, 3.018942], [4.692098, 7.441614, 4.341572], [2.714431, 5.717696, 14.015112], [5.891216, 8.748872, 12.633843], [4.199198, 6.686847, 11.785102], [4.237626, 9.887297, 10.681793], [2.549732, 7.788982, 9.669732], [4.186355, 5.683193, 8.639581], [4.198189, 8.85454, 7.538479], [2.557989, 6.751022, 6.641938], [5.628833, 9.977725, 5.402406], [5.129675, 3.224594, 15.190399], [6.535729, 1.121543, 16.363437], [6.531468, 4.27452, 17.325526], [4.888361, 2.178565, 18.382395], [3.253587, 0.07346, 19.39732], [6.551874, 3.163331, 1.051929], [4.916818, 1.126299, 2.149217], [4.96749, 4.221668, 3.02712], [6.344828, 2.206294, 4.336468], [4.651928, 0.194011, 14.064873], [7.498949, 3.611271, 12.684584], [5.909802, 1.475545, 11.770815], [5.890513, 4.68167, 10.67556], [4.22868, 2.56707, 9.654915], [5.853848, 0.451918, 8.63604], [5.852016, 3.629951, 7.543217], [4.214106, 1.528967, 6.641295], [7.282892, 4.74628, 5.412451], [6.655543, 8.412262, 15.149927], [8.167308, 6.395799, 16.333827], [8.22679, 9.478108, 17.247205], [6.566599, 7.432528, 18.35865], [4.90378, 5.306956, 19.435275], [8.213321, 8.401912, 1.032436], [6.569288, 6.361276, 2.156093], [6.623119, 9.448091, 3.016343], [8.004267, 7.43047, 4.340525], [6.072579, 5.646082, 14.027786], [9.111579, 8.864668, 12.697682], [7.549504, 6.686977, 11.802369], [7.54375, 9.912204, 10.680867], [5.860335, 7.790277, 9.671527], [7.499078, 5.680346, 8.654903], [7.50285, 8.85811, 7.54402], [5.864404, 6.750655, 6.647542], [8.942314, 9.96935, 5.407288], [8.232435, 3.1889, 15.223276], [9.814226, 1.154247, 16.331164], [9.774823, 4.295105, 17.376475], [8.199005, 2.159338, 18.384976], [6.5617, 0.068404, 19.412452], [9.862151, 3.164954, 1.059286], [8.220757, 1.127714, 2.146557], [8.267154, 4.222605, 3.026955], [9.650196, 2.206867, 4.333703], [7.729554, 0.466642, 14.029613], [0.88205, 3.607305, 12.712324], [9.200805, 1.469766, 11.802333], [9.187169, 4.666482, 10.714692], [7.526718, 2.555565, 9.682937], [9.158472, 0.453909, 8.64009], [9.157556, 3.629996, 7.553477], [7.522834, 1.524771, 6.640892], [0.6513, 4.756549, 5.406775], [0.199729, 8.233669, 15.078667], [1.604692, 6.346858, 16.415679], [1.585863, 9.49015, 17.243033], [-0.057149, 7.4338, 18.376789], [8.207669, 5.312104, 19.440179], [1.60401, 8.407387, 1.038781], [9.878179, 6.360969, 2.158902], [0.008515, 9.454651, 3.013909], [1.369326, 7.448904, 4.348294], [9.426259, 5.546633, 14.043171], [2.531379, 8.808176, 12.665173], [0.883898, 6.709682, 11.814038], [0.906256, 9.886624, 10.688458], [9.169787, 7.790841, 9.68192], [0.891267, 5.681542, 8.652281], [0.89502, 8.854992, 7.543926], [9.16686, 6.754836, 6.65621], [2.328584, 9.976813, 5.408169], [2.945557, 2.109744, 14.047077]]}, "relaxed_by_dft_angstrom": {"symbols": ["Ta", "Ta", "Ta", "Ta", "Ta", "Ta", "Ta", "Ta", "Ta", "Ta", "Ta", "Ta", "Ta", "Ta", "Ta", "Ta", "Ta", "Ta", "Ta", "Ta", "Ta", "Ta", "Ta", "Ta", "Ta", "Ta", "Ta", "Ta", "Ta", "Ta", "Ta", "Ta", "Ta", "Ta", "Ta", "Ta", "Ta", "Ta", "Ta", "Ta", "Ta", "Ta", "Ta", "Ta", "Ta", "Ta", "Ta", "Ta", "Ta", "Ta", "Ta", "Ta", "Ta", "Ta", "Ta", "Ta", "Ta", "Ta", "Ta", "Ta", "Ta", "Ta", "Ta", "Ta", "Ta", "Ta", "Ta", "Ta", "Ta", "Ta", "Ta", "Ta", "Ta", "Ta", "Ta", "Ta", "Ta", "Ta", "Ta", "Ta", "Ta", "Ta", "Ta", "Ta", "Ta", "Ta", "Ta", "Ta", "Ta", "Ta", "Ta", "Ta", "Ta", "Ta", "Ta", "Ta", "Ta", "Ta", "Ta", "Ta", "Ta", "Ta", "Ta", "Ta", "Ta", "Ta", "Ta", "Ta", "Cl"], "cell": [[9.9156, 0.0, 0.0], [0.0, 10.45196, 0.0], [0.0, 0.0, 19.384134]], "positions": [[1.369409, 3.402448, 15.475798], [3.165857, 1.089781, 16.355875], [3.263165, 4.200569, 17.347793], [1.560212, 2.130223, 18.372873], [9.837554, -2e-05, 19.400361], [3.233909, 3.106433, 1.057965], [1.597215, 1.055235, 2.135092], [1.59808, 4.19904, 2.996456], [2.960115, 2.241136, 4.328955], [1.182367, 0.279153, 14.020051], [4.289138, 3.723841, 12.669447], [2.633365, 1.485129, 11.642709], [2.597232, 4.73373, 10.723319], [0.932337, 2.616029, 9.672942], [2.572345, 0.497892, 8.627845], [2.595863, 3.650715, 7.576833], [0.929161, 1.583539, 6.645058], [3.915672, 4.786564, 5.403534], [3.358322, 8.415171, 15.16806], [4.817876, 6.3018, 16.302828], [4.839982, 9.438845, 17.304276], [3.249448, 7.361156, 18.374667], [1.575109, 5.263827, 19.456367], [4.871328, 8.333972, 1.025675], [3.261628, 6.292978, 2.152956], [3.289054, 9.383682, 3.019465], [4.732744, 7.386377, 4.314414], [2.641175, 5.838875, 13.960688], [5.93492, 8.845751, 12.626057], [4.250719, 6.738037, 11.816227], [4.265152, 9.943655, 10.671205], [2.573188, 7.841939, 9.6702], [4.216094, 5.730196, 8.667347], [4.220409, 8.912333, 7.543863], [2.584859, 6.81257, 6.685569], [5.762782, 9.932412, 5.437452], [5.292649, 3.058264, 15.120842], [6.527759, 1.024678, 16.403457], [6.501531, 4.229376, 17.302942], [4.854781, 2.110562, 18.374135], [3.219936, 0.017361, 19.402229], [6.522503, 3.100761, 1.064093], [4.869041, 1.087164, 2.174058], [4.958854, 4.159367, 3.050494], [6.415644, 2.153323, 4.331398], [4.614141, 0.294771, 14.005699], [7.561405, 3.637692, 12.683435], [5.915854, 1.559831, 11.763472], [5.91429, 4.7511, 10.703001], [4.256422, 2.623483, 9.638147], [5.868862, 0.49933, 8.626809], [5.859216, 3.687578, 7.543425], [4.264799, 1.555765, 6.589985], [7.237481, 4.798865, 5.392765], [6.552698, 8.417076, 15.167753], [8.11967, 6.35205, 16.287882], [8.208156, 9.400717, 17.240572], [6.538959, 7.364436, 18.326548], [4.878996, 5.237083, 19.416783], [8.191951, 8.343108, 1.036711], [6.553683, 6.289661, 2.143797], [6.560937, 9.418447, 2.979097], [7.906799, 7.471515, 4.341034], [6.143118, 5.628121, 14.020703], [9.110604, 8.935651, 12.745108], [7.587079, 6.75452, 11.821568], [7.577768, 9.968633, 10.700877], [5.891265, 7.838016, 9.684939], [7.538671, 5.734971, 8.651689], [7.555286, 8.879887, 7.573338], [5.876508, 6.810162, 6.663865], [8.869112, 10.013289, 5.395674], [8.24275, 3.207107, 15.232885], [9.768846, 1.067165, 16.305007], [9.707105, 4.275841, 17.418527], [8.187574, 2.108301, 18.385579], [6.532467, 0.017489, 19.40973], [9.823515, 3.100094, 1.057878], [8.217667, 1.059239, 2.148199], [8.248603, 4.16152, 3.034901], [9.697043, 2.154705, 4.305063], [7.639826, 0.563769, 14.002151], [0.968977, 3.600454, 12.740337], [9.228047, 1.523592, 11.827531], [9.220161, 4.72867, 10.725328], [7.548094, 2.628681, 9.68074], [9.187269, 0.510078, 8.659712], [9.181494, 3.687477, 7.566155], [7.550856, 1.58811, 6.676827], [0.80935, 4.703738, 5.460043], [0.283042, 8.230392, 15.079905], [1.576065, 6.274027, 16.426251], [1.553123, 9.455563, 17.272348], [-0.097771, 7.374646, 18.377748], [8.161361, 5.263359, 19.436689], [1.57099, 8.34151, 1.056216], [9.827469, 6.327517, 2.184448], [0.000789, 9.386631, 3.047907], [1.456497, 7.375046, 4.339245], [9.471521, 5.587274, 14.013441], [2.56283, 8.82139, 12.647781], [0.883993, 6.779216, 11.793944], [0.916888, 9.943194, 10.691081], [9.189031, 7.843524, 9.682851], [0.896446, 5.721691, 8.652703], [0.891135, 8.905406, 7.536285], [9.207188, 6.773968, 6.602096], [2.298092, 10.013463, 5.38608], [2.877406, 2.179319, 14.017492]]}}, {"cell": "clean Σ5(210) tilt boundary", "k_mesh": [3, 5, 2], "energy_eV": -835308.8032134116, "stress_GPa": [[0.7953, 0.0157, -0.1755], [0.0157, 1.0416, 0.3076], [-0.1755, 0.3076, 0.9779]], "total_site_moment_bohr_magnetons": 0.0, "start_made_by": "relaxation in the learned potential PET-OMat", "start_angstrom": {"symbols": ["Ta", "Ta", "Ta", "Ta", "Ta", "Ta", "Ta", "Ta", "Ta", "Ta", "Ta", "Ta", "Ta", "Ta", "Ta", "Ta", "Ta", "Ta", "Ta", "Ta", "Ta", "Ta", "Ta", "Ta", "Ta", "Ta", "Ta", "Ta", "Ta", "Ta", "Ta", "Ta", "Ta", "Ta", "Ta", "Ta", "Ta", "Ta", "Ta", "Ta", "Ta", "Ta", "Ta", "Ta", "Ta", "Ta", "Ta", "Ta", "Ta", "Ta", "Ta", "Ta", "Ta", "Ta", "Ta", "Ta", "Ta", "Ta", "Ta", "Ta", "Ta", "Ta", "Ta", "Ta", "Ta", "Ta", "Ta", "Ta", "Ta", "Ta", "Ta", "Ta", "Ta", "Ta", "Ta", "Ta", "Ta", "Ta", "Ta", "Ta", "Ta", "Ta", "Ta", "Ta"], "cell": [[9.9156, 0.0, 0.0], [0.0, 7.390652, -0.0], [-0.110173, -1.354953, 21.16825]], "positions": [[2.331821, 5.720113, 16.46456], [0.707757, 3.437848, 17.27122], [2.367544, 1.198331, 17.72173], [0.707716, -0.966713, 18.577754], [2.358245, 4.180233, 19.387665], [0.709623, 1.94522, 20.054784], [2.362654, -0.242961, 20.779695], [0.817582, 6.259807, 0.418793], [2.470614, 4.071626, 1.143704], [0.821991, 1.836613, 1.810823], [2.47252, 6.983559, 2.620734], [0.812692, 4.818515, 3.476759], [2.47248, 2.578999, 3.927269], [0.848415, 0.296733, 4.733928], [2.388651, 2.924441, 15.149951], [0.732901, 0.554519, 15.19056], [2.448808, 5.698879, 13.828199], [0.764346, 3.420771, 13.027837], [2.407358, 1.151519, 12.613244], [0.765947, 6.351472, 11.695096], [2.420421, 4.150055, 10.894097], [0.759815, 1.866792, 10.304392], [2.41429, -0.334626, 9.503392], [0.772878, 4.865328, 8.585244], [2.41589, 2.596075, 8.170651], [0.731429, 0.317967, 7.370289], [2.447335, 5.462327, 6.007928], [0.791585, 3.092405, 6.048538], [5.637021, 5.720113, 16.46456], [4.012957, 3.437848, 17.27122], [5.672744, 1.198331, 17.72173], [4.012916, -0.966713, 18.577754], [5.663445, 4.180233, 19.387665], [4.014823, 1.94522, 20.054784], [5.667854, -0.242961, 20.779695], [4.122782, 6.259807, 0.418793], [5.775814, 4.071626, 1.143704], [4.127191, 1.836613, 1.810823], [5.77772, 6.983559, 2.620734], [4.117892, 4.818515, 3.476759], [5.77768, 2.578999, 3.927269], [4.153615, 0.296733, 4.733928], [5.693851, 2.924441, 15.149951], [4.038101, 0.554519, 15.19056], [5.754008, 5.698879, 13.828199], [4.069546, 3.420771, 13.027837], [5.712558, 1.151519, 12.613244], [4.071147, 6.351472, 11.695096], [5.725621, 4.150055, 10.894097], [4.065015, 1.866792, 10.304392], [5.71949, -0.334626, 9.503392], [4.078078, 4.865328, 8.585244], [5.72109, 2.596075, 8.170651], [4.036629, 0.317967, 7.370289], [5.752535, 5.462327, 6.007928], [4.096785, 3.092405, 6.048538], [8.942221, 5.720113, 16.46456], [7.318157, 3.437848, 17.27122], [8.977944, 1.198331, 17.72173], [7.318116, -0.966713, 18.577754], [8.968645, 4.180233, 19.387665], [7.320023, 1.94522, 20.054784], [8.973054, -0.242961, 20.779695], [7.427982, 6.259807, 0.418793], [9.081014, 4.071626, 1.143704], [7.432391, 1.836613, 1.810823], [9.08292, 6.983559, 2.620734], [7.423092, 4.818515, 3.476759], [9.08288, 2.578999, 3.927269], [7.458815, 0.296733, 4.733928], [8.999051, 2.924441, 15.149951], [7.343301, 0.554519, 15.19056], [9.059208, 5.698879, 13.828199], [7.374746, 3.420771, 13.027837], [9.017758, 1.151519, 12.613244], [7.376347, 6.351472, 11.695096], [9.030821, 4.150055, 10.894097], [7.370215, 1.866792, 10.304392], [9.02469, -0.334626, 9.503392], [7.383278, 4.865328, 8.585244], [9.02629, 2.596075, 8.170651], [7.341829, 0.317967, 7.370289], [9.057735, 5.462327, 6.007928], [7.401985, 3.092405, 6.048538]]}, "relaxed_by_dft_angstrom": {"symbols": ["Ta", "Ta", "Ta", "Ta", "Ta", "Ta", "Ta", "Ta", "Ta", "Ta", "Ta", "Ta", "Ta", "Ta", "Ta", "Ta", "Ta", "Ta", "Ta", "Ta", "Ta", "Ta", "Ta", "Ta", "Ta", "Ta", "Ta", "Ta", "Ta", "Ta", "Ta", "Ta", "Ta", "Ta", "Ta", "Ta", "Ta", "Ta", "Ta", "Ta", "Ta", "Ta", "Ta", "Ta", "Ta", "Ta", "Ta", "Ta", "Ta", "Ta", "Ta", "Ta", "Ta", "Ta", "Ta", "Ta", "Ta", "Ta", "Ta", "Ta", "Ta", "Ta", "Ta", "Ta", "Ta", "Ta", "Ta", "Ta", "Ta", "Ta", "Ta", "Ta", "Ta", "Ta", "Ta", "Ta", "Ta", "Ta", "Ta", "Ta", "Ta", "Ta", "Ta", "Ta"], "cell": [[9.9156, 0.0, 0.0], [0.0, 7.390652, 0.0], [-0.110173, -1.354953, 21.16825]], "positions": [[2.364726, 5.75536, 16.463257], [0.719216, 3.47511, 17.212908], [2.372584, 1.212873, 17.732911], [0.716067, -0.950375, 18.573926], [2.365039, 4.183487, 19.363281], [0.711628, 1.952813, 20.061091], [2.363083, -0.239271, 20.784407], [0.817154, 6.256117, 0.414081], [2.468608, 4.064034, 1.137398], [0.815198, 1.833359, 1.835207], [2.464169, 6.967221, 2.624562], [0.807653, 4.803973, 3.465577], [2.461021, 2.541736, 3.985581], [0.815511, 0.261486, 4.735232], [2.391079, 2.833322, 15.153283], [0.73687, 0.506057, 15.173899], [2.424393, 5.732761, 13.83112], [0.758031, 3.450797, 13.090516], [2.407962, 1.176406, 12.5863], [0.762352, 6.370511, 11.702015], [2.417459, 4.134384, 10.928939], [0.762777, 1.882463, 10.269549], [2.417885, -0.353665, 9.496474], [0.772275, 4.84044, 8.612188], [2.422205, 2.56605, 8.107973], [0.755844, 0.284086, 7.367368], [2.443366, 5.51079, 6.024589], [0.789157, 3.183525, 6.045205], [5.669926, 5.75536, 16.463257], [4.024416, 3.47511, 17.212908], [5.677784, 1.212873, 17.732911], [4.021267, -0.950375, 18.573926], [5.670239, 4.183487, 19.363281], [4.016828, 1.952813, 20.061091], [5.668283, -0.239271, 20.784407], [4.122354, 6.256117, 0.414081], [5.773808, 4.064034, 1.137398], [4.120398, 1.833359, 1.835207], [5.769369, 6.967221, 2.624562], [4.112853, 4.803973, 3.465577], [5.766221, 2.541736, 3.985581], [4.120711, 0.261486, 4.735232], [5.696279, 2.833322, 15.153283], [4.04207, 0.506057, 15.173899], [5.729593, 5.732761, 13.83112], [4.063231, 3.450797, 13.090516], [5.713162, 1.176406, 12.5863], [4.067552, 6.370511, 11.702015], [5.722659, 4.134384, 10.928939], [4.067977, 1.882463, 10.269549], [5.723085, -0.353665, 9.496474], [4.077475, 4.84044, 8.612188], [5.727405, 2.56605, 8.107973], [4.061044, 0.284086, 7.367368], [5.748566, 5.51079, 6.024589], [4.094357, 3.183525, 6.045205], [8.975126, 5.75536, 16.463257], [7.329616, 3.47511, 17.212908], [8.982984, 1.212873, 17.732911], [7.326467, -0.950375, 18.573926], [8.975439, 4.183487, 19.363281], [7.322028, 1.952813, 20.061091], [8.973483, -0.239271, 20.784407], [7.427554, 6.256117, 0.414081], [9.079008, 4.064034, 1.137398], [7.425598, 1.833359, 1.835207], [9.074569, 6.967221, 2.624562], [7.418053, 4.803973, 3.465577], [9.071421, 2.541736, 3.985581], [7.425911, 0.261486, 4.735232], [9.001479, 2.833322, 15.153283], [7.34727, 0.506057, 15.173899], [9.034793, 5.732761, 13.83112], [7.368431, 3.450797, 13.090516], [9.018362, 1.176406, 12.5863], [7.372752, 6.370511, 11.702015], [9.027859, 4.134384, 10.928939], [7.373177, 1.882463, 10.269549], [9.028285, -0.353665, 9.496474], [7.382675, 4.84044, 8.612188], [9.032605, 2.56605, 8.107973], [7.366244, 0.284086, 7.367368], [9.053766, 5.51079, 6.024589], [7.399557, 3.183525, 6.045205]]}}, {"cell": "Σ5(210) tilt boundary with one Cl", "site": "interstitial, 8 neighbours at 2.48–2.52 Å and the next at 3.32", "energy_from_the_grain_eV": -1.93, "k_mesh": [3, 5, 2], "energy_eV": -836392.9032552448, "stress_GPa": [[-0.5042, 0.0055, -0.2223], [0.0055, -0.2802, 0.2189], [-0.2223, 0.2189, -0.6502]], "total_site_moment_bohr_magnetons": 0.0, "start_made_by": "relaxation in the learned potential PET-OMat", "start_angstrom": {"symbols": ["Ta", "Ta", "Ta", "Ta", "Ta", "Ta", "Ta", "Ta", "Ta", "Ta", "Ta", "Ta", "Ta", "Ta", "Ta", "Ta", "Ta", "Ta", "Ta", "Ta", "Ta", "Ta", "Ta", "Ta", "Ta", "Ta", "Ta", "Ta", "Ta", "Ta", "Ta", "Ta", "Ta", "Ta", "Ta", "Ta", "Ta", "Ta", "Ta", "Ta", "Ta", "Ta", "Ta", "Ta", "Ta", "Ta", "Ta", "Ta", "Ta", "Ta", "Ta", "Ta", "Ta", "Ta", "Ta", "Ta", "Ta", "Ta", "Ta", "Ta", "Ta", "Ta", "Ta", "Ta", "Ta", "Ta", "Ta", "Ta", "Ta", "Ta", "Ta", "Ta", "Ta", "Ta", "Ta", "Ta", "Ta", "Ta", "Ta", "Ta", "Ta", "Ta", "Ta", "Ta", "Cl"], "cell": [[9.9156, 0.0, 0.0], [0.0, 7.390652, 0.0], [-0.110173, -1.354953, 21.16825]], "positions": [[2.35493, 5.751887, 16.482645], [0.715029, 3.464173, 17.215028], [2.369882, 1.198216, 17.727065], [0.708452, -0.967361, 18.574651], [2.356234, 4.159205, 19.352599], [0.703075, 1.926198, 20.042618], [2.352039, -0.263408, 20.771417], [0.801859, 6.220473, 0.384637], [2.457177, 4.022041, 1.109347], [0.806582, 1.793562, 1.808942], [2.475979, 6.918602, 2.567643], [0.800586, 4.776354, 3.423038], [2.443949, 2.500351, 3.980584], [0.866469, 0.170499, 4.659396], [2.392688, 2.831499, 15.170984], [0.741951, 0.507978, 15.155257], [2.42671, 5.753334, 13.875418], [0.768178, 3.495187, 13.119587], [2.415727, 1.231692, 12.618494], [0.758417, 6.429352, 11.770219], [2.427404, 4.20841, 10.965077], [0.78146, 1.942438, 10.314973], [2.465331, -0.284186, 9.645783], [0.777158, 4.918319, 8.636199], [2.454512, 2.637986, 8.151764], [1.047527, 0.241973, 7.467093], [2.471088, 5.497237, 5.888337], [0.819384, 3.26048, 6.060124], [5.657702, 5.751172, 16.481564], [4.020814, 3.464143, 17.214668], [5.674086, 1.197979, 17.727014], [4.013887, -0.968462, 18.578274], [5.662449, 4.159118, 19.352357], [4.008267, 1.925423, 20.042515], [5.658976, -0.263737, 20.770222], [4.11153, 6.222939, 0.387964], [5.763572, 4.021574, 1.107582], [4.105888, 1.810067, 1.820051], [5.728193, 6.91676, 2.564593], [4.104008, 4.741028, 3.414176], [5.753841, 2.496286, 3.979035], [4.085104, 0.236451, 4.744782], [5.704323, 2.83096, 15.171034], [4.049696, 0.505527, 15.143289], [5.750588, 5.753907, 13.874979], [4.076139, 3.49861, 13.127909], [5.733159, 1.231754, 12.618246], [4.081769, 6.434773, 11.801757], [5.740743, 4.209304, 10.964062], [4.086582, 1.989874, 10.328824], [5.715454, -0.282695, 9.640591], [4.090344, 4.915849, 8.637098], [5.734613, 2.638886, 8.151798], [4.09772, 0.320537, 7.448826], [5.725174, 5.498886, 5.880384], [4.098891, 3.136615, 6.054012], [8.964694, 5.751896, 16.478366], [7.325912, 3.464458, 17.215312], [8.979989, 1.198003, 17.727613], [7.319132, -0.967234, 18.573573], [8.967202, 4.159196, 19.351859], [7.314247, 1.925836, 20.042229], [8.963595, -0.267073, 20.764917], [7.42228, 6.219698, 0.383127], [9.069205, 4.022658, 1.113447], [7.405842, 1.792979, 1.807186], [9.062317, 6.929156, 2.566009], [7.408771, 4.772909, 3.418718], [9.055996, 2.508404, 3.920528], [7.304232, 0.164394, 4.644438], [9.005146, 2.834602, 15.169476], [7.356901, 0.506882, 15.156787], [9.048193, 5.750223, 13.868983], [7.383408, 3.496676, 13.118907], [9.031166, 1.227175, 12.61603], [7.403825, 6.429056, 11.768583], [9.042319, 4.200377, 10.948382], [7.390185, 1.944288, 10.313746], [9.042087, -0.305127, 9.536118], [7.399433, 4.920688, 8.633177], [9.050649, 2.584559, 8.204768], [7.147703, 0.243825, 7.444629], [9.055202, 5.470134, 5.966716], [7.372115, 3.261601, 6.059364], [9.057331, 1.296425, 6.094582]]}, "relaxed_by_dft_angstrom": {"symbols": ["Ta", "Ta", "Ta", "Ta", "Ta", "Ta", "Ta", "Ta", "Ta", "Ta", "Ta", "Ta", "Ta", "Ta", "Ta", "Ta", "Ta", "Ta", "Ta", "Ta", "Ta", "Ta", "Ta", "Ta", "Ta", "Ta", "Ta", "Ta", "Ta", "Ta", "Ta", "Ta", "Ta", "Ta", "Ta", "Ta", "Ta", "Ta", "Ta", "Ta", "Ta", "Ta", "Ta", "Ta", "Ta", "Ta", "Ta", "Ta", "Ta", "Ta", "Ta", "Ta", "Ta", "Ta", "Ta", "Ta", "Ta", "Ta", "Ta", "Ta", "Ta", "Ta", "Ta", "Ta", "Ta", "Ta", "Ta", "Ta", "Ta", "Ta", "Ta", "Ta", "Ta", "Ta", "Ta", "Ta", "Ta", "Ta", "Ta", "Ta", "Ta", "Ta", "Ta", "Ta", "Cl"], "cell": [[9.9156, 0.0, 0.0], [0.0, 7.390652, 0.0], [-0.110173, -1.354953, 21.16825]], "positions": [[2.365661, 5.72357, 16.46575], [0.72123, 3.449407, 17.220342], [2.374233, 1.187123, 17.734408], [0.716989, -0.976043, 18.571319], [2.36678, 4.160628, 19.353901], [0.714536, 1.931504, 20.043938], [2.36706, -0.262062, 20.772525], [0.817875, 6.236736, 0.387684], [2.469993, 4.034559, 1.122509], [0.833315, 1.804128, 1.797295], [2.485234, 6.93805, 2.587912], [0.811639, 4.796221, 3.408958], [2.463661, 2.532553, 4.000336], [0.863424, 0.220194, 4.687971], [2.394297, 2.827008, 15.171482], [0.739762, 0.501437, 15.16569], [2.423349, 5.753104, 13.848806], [0.761713, 3.475263, 13.131723], [2.416151, 1.209739, 12.606889], [0.760889, 6.402382, 11.749256], [2.416886, 4.170239, 10.969351], [0.788266, 1.911092, 10.326914], [2.452799, -0.322449, 9.561156], [0.768355, 4.900379, 8.652859], [2.442703, 2.632518, 8.139201], [0.908554, 0.279295, 7.451919], [2.450445, 5.522596, 6.008696], [0.775608, 3.244024, 6.073984], [5.669497, 5.724276, 16.465338], [4.025939, 3.449514, 17.220351], [5.677899, 1.187347, 17.733519], [4.021053, -0.975728, 18.568828], [5.667356, 4.160237, 19.353063], [4.015613, 1.928417, 20.051055], [5.660876, -0.262575, 20.771377], [4.119715, 6.227617, 0.404172], [5.766953, 4.034458, 1.12084], [4.117181, 1.816715, 1.843325], [5.739467, 6.937042, 2.582028], [4.110728, 4.765916, 3.445814], [5.754608, 2.530885, 3.999001], [4.110591, 0.26778, 4.731798], [5.696804, 2.826773, 15.170685], [4.045725, 0.503057, 15.167309], [5.721568, 5.752513, 13.848226], [4.064396, 3.480545, 13.126128], [5.712833, 1.20993, 12.605353], [4.070476, 6.403213, 11.734133], [5.729215, 4.170415, 10.968414], [4.074535, 1.938976, 10.289658], [5.703415, -0.321492, 9.555221], [4.081405, 4.862972, 8.657431], [5.7226, 2.63496, 8.137529], [4.078908, 0.356433, 7.380553], [5.744166, 5.522488, 6.005514], [4.095868, 3.222931, 6.061023], [8.976024, 5.731806, 16.472376], [7.330686, 3.449983, 17.219285], [8.983569, 1.18612, 17.72971], [7.325349, -0.976286, 18.570575], [8.974855, 4.157838, 19.354906], [7.317031, 1.930881, 20.043194], [8.972336, -0.259087, 20.761332], [7.423563, 6.236091, 0.384886], [9.077176, 4.038831, 1.11139], [7.401071, 1.803344, 1.794449], [9.074388, 6.940207, 2.555993], [7.409262, 4.794839, 3.405789], [9.067775, 2.570901, 3.851876], [7.362235, 0.212538, 4.669839], [9.00356, 2.823871, 15.173822], [7.35132, 0.501481, 15.164712], [9.029745, 5.736372, 13.860311], [7.367052, 3.475341, 13.131046], [9.022073, 1.201871, 12.616169], [7.378598, 6.402944, 11.747149], [9.030365, 4.168345, 10.967894], [7.360645, 1.912172, 10.324164], [9.03135, -0.317956, 9.581524], [7.395141, 4.903072, 8.648458], [9.040006, 2.62111, 8.270385], [7.240982, 0.288473, 7.43164], [9.056552, 5.46752, 5.872798], [7.416514, 3.244791, 6.072715], [9.052349, 1.386457, 6.075248]]}}, {"cell": "Σ5(210) tilt boundary with one Cl", "site": "interstitial, 6 neighbours at 2.41–2.67 Å and the next at 3.25", "energy_from_the_grain_eV": -1.595, "k_mesh": [3, 5, 2], "energy_eV": -836392.4648581016, "stress_GPa": [[-0.7577, 0.0247, 0.7192], [0.0247, -0.4613, -0.6743], [0.7192, -0.6743, -1.7717]], "total_site_moment_bohr_magnetons": 0.0, "start_made_by": "relaxation in the learned potential PET-OMat", "start_angstrom": {"symbols": ["Ta", "Ta", "Ta", "Ta", "Ta", "Ta", "Ta", "Ta", "Ta", "Ta", "Ta", "Ta", "Ta", "Ta", "Ta", "Ta", "Ta", "Ta", "Ta", "Ta", "Ta", "Ta", "Ta", "Ta", "Ta", "Ta", "Ta", "Ta", "Ta", "Ta", "Ta", "Ta", "Ta", "Ta", "Ta", "Ta", "Ta", "Ta", "Ta", "Ta", "Ta", "Ta", "Ta", "Ta", "Ta", "Ta", "Ta", "Ta", "Ta", "Ta", "Ta", "Ta", "Ta", "Ta", "Ta", "Ta", "Ta", "Ta", "Ta", "Ta", "Ta", "Ta", "Ta", "Ta", "Ta", "Ta", "Ta", "Ta", "Ta", "Ta", "Ta", "Ta", "Ta", "Ta", "Ta", "Ta", "Ta", "Ta", "Ta", "Ta", "Ta", "Ta", "Ta", "Ta", "Cl"], "cell": [[9.9156, 0.0, 0.0], [0.0, 7.390652, 0.0], [-0.110173, -1.354953, 21.16825]], "positions": [[2.14359, 5.910246, 16.48036], [0.573353, 3.672329, 17.207123], [2.255359, 1.408547, 17.787892], [0.577708, -0.766334, 18.596241], [2.233383, 4.354187, 19.36297], [0.59084, 2.125821, 20.088917], [2.239903, -0.089846, 20.797339], [0.704318, 6.38563, 0.407073], [2.360009, 4.18734, 1.152587], [0.701446, 1.942108, 1.831752], [2.356144, 7.060794, 2.591987], [0.737357, 4.874305, 3.475015], [2.369192, 2.592889, 3.965056], [0.620131, 0.277629, 4.710165], [2.329639, 2.861831, 15.15387], [0.483585, 0.756515, 15.506582], [3.618356, 5.499231, 14.277582], [0.849079, 3.234072, 12.998284], [2.554869, 0.967424, 12.52928], [0.917353, 6.11279, 11.540004], [2.553854, 3.917746, 10.83454], [0.880723, 1.665042, 10.261932], [2.542589, -0.537477, 9.426693], [0.873094, 4.693722, 8.584052], [2.532282, 2.4161, 8.073052], [0.946505, 0.192229, 7.317093], [2.455204, 5.464094, 6.067005], [0.80291, 3.139074, 6.023606], [5.540305, 5.970923, 16.510661], [3.872898, 3.72181, 17.169605], [5.549757, 1.428182, 17.796171], [3.869742, -0.765672, 18.612229], [5.525391, 4.354977, 19.371432], [3.88767, 2.121857, 20.082566], [5.541448, -0.090962, 20.804906], [4.005261, 6.38542, 0.406269], [5.66253, 4.18645, 1.154467], [4.006867, 1.940813, 1.832772], [5.661584, 7.060998, 2.596569], [4.040676, 4.872832, 3.473071], [5.674643, 2.59531, 3.968815], [3.925395, 0.275627, 4.710177], [5.621782, 3.011759, 15.130383], [4.094953, 0.712999, 15.376021], [6.343908, 5.68192, 13.941543], [4.153921, 3.242055, 12.969422], [5.77645, 0.926482, 12.61576], [4.263284, 6.136489, 11.586875], [5.859875, 3.937838, 10.814298], [4.192384, 1.667043, 10.244418], [5.839036, -0.535475, 9.397287], [4.173556, 4.692978, 8.575671], [5.837914, 2.413791, 8.061023], [4.232479, 0.188323, 7.318208], [5.759191, 5.469527, 6.067544], [4.101919, 3.137963, 6.022969], [8.732862, 5.945806, 16.467799], [7.181325, 3.691194, 17.217621], [8.836716, 1.424423, 17.826963], [7.195955, -0.762576, 18.63519], [8.841593, 4.358077, 19.376567], [7.193002, 2.125093, 20.095661], [8.857366, -0.092564, 20.808817], [7.312126, 6.383912, 0.413205], [8.972052, 4.187269, 1.158187], [7.309124, 1.942291, 1.834061], [8.967455, 7.062533, 2.594086], [7.346702, 4.875239, 3.474317], [8.980047, 2.595317, 3.966407], [7.232405, 0.28013, 4.712236], [8.918487, 3.058862, 15.122894], [7.280495, 0.709886, 15.341906], [9.130892, 5.616244, 13.759894], [7.428312, 3.239846, 12.983398], [9.02447, 1.003183, 12.565352], [7.501334, 6.173663, 11.525635], [9.167774, 3.929471, 10.859141], [7.500077, 1.684091, 10.237657], [9.162042, -0.534555, 9.394386], [7.484854, 4.691133, 8.567878], [9.152169, 2.420105, 8.068163], [7.551747, 0.192744, 7.317492], [9.070189, 5.469938, 6.073445], [7.41457, 3.144852, 6.022826], [1.478821, -0.795576, 13.980384]]}, "relaxed_by_dft_angstrom": {"symbols": ["Ta", "Ta", "Ta", "Ta", "Ta", "Ta", "Ta", "Ta", "Ta", "Ta", "Ta", "Ta", "Ta", "Ta", "Ta", "Ta", "Ta", "Ta", "Ta", "Ta", "Ta", "Ta", "Ta", "Ta", "Ta", "Ta", "Ta", "Ta", "Ta", "Ta", "Ta", "Ta", "Ta", "Ta", "Ta", "Ta", "Ta", "Ta", "Ta", "Ta", "Ta", "Ta", "Ta", "Ta", "Ta", "Ta", "Ta", "Ta", "Ta", "Ta", "Ta", "Ta", "Ta", "Ta", "Ta", "Ta", "Ta", "Ta", "Ta", "Ta", "Ta", "Ta", "Ta", "Ta", "Ta", "Ta", "Ta", "Ta", "Ta", "Ta", "Ta", "Ta", "Ta", "Ta", "Ta", "Ta", "Ta", "Ta", "Ta", "Ta", "Ta", "Ta", "Ta", "Ta", "Cl"], "cell": [[9.9156, 0.0, 0.0], [0.0, 7.390652, 0.0], [-0.110173, -1.354953, 21.16825]], "positions": [[2.102888, 5.892023, 16.474365], [0.534975, 3.664319, 17.273287], [2.242793, 1.411084, 17.797714], [0.571669, -0.761823, 18.625075], [2.233407, 4.369287, 19.386751], [0.599618, 2.133946, 20.090424], [2.255954, -0.07249, 20.814956], [0.716435, 6.41918, 0.43016], [2.375993, 4.221256, 1.151603], [0.733544, 1.975396, 1.826436], [2.389517, 7.105814, 2.630871], [0.751147, 4.931984, 3.464411], [2.408956, 2.667353, 3.943176], [0.73783, 0.374085, 4.755118], [2.244581, 3.025511, 15.162956], [0.483703, 0.778568, 15.552606], [3.688022, 5.510517, 14.238201], [0.870512, 3.147261, 12.891707], [2.572382, 0.87936, 12.493991], [0.9253, 6.039391, 11.539719], [2.553712, 3.872938, 10.780886], [0.857122, 1.612212, 10.224278], [2.517465, -0.581349, 9.424218], [0.859403, 4.629903, 8.571716], [2.489652, 2.342379, 8.005385], [0.838953, 0.115563, 7.356176], [2.451513, 5.47967, 5.998469], [0.792426, 3.150958, 5.996134], [5.495816, 5.960066, 16.527387], [3.859362, 3.688732, 17.208459], [5.543025, 1.431395, 17.7994], [3.862848, -0.767087, 18.630912], [5.519116, 4.370053, 19.385956], [3.885473, 2.139647, 20.077086], [5.548227, -0.073671, 20.818186], [4.016166, 6.417276, 0.430223], [5.672549, 4.219106, 1.146153], [4.035088, 1.974008, 1.831766], [5.697087, 7.104125, 2.636483], [4.056932, 4.9285, 3.461237], [5.717132, 2.66868, 3.94293], [4.042176, 0.375548, 4.751239], [5.602054, 3.083612, 15.110604], [4.041842, 0.771049, 15.395213], [6.442724, 5.621554, 14.010691], [4.08763, 3.179463, 12.948652], [5.761936, 0.870362, 12.635074], [4.280898, 6.088201, 11.557777], [5.836242, 3.869478, 10.803382], [4.172365, 1.623855, 10.1989], [5.818887, -0.580513, 9.405499], [4.160599, 4.634398, 8.558751], [5.801787, 2.351533, 8.01694], [4.154387, 0.115331, 7.346956], [5.763732, 5.490035, 5.986273], [4.112086, 3.167112, 5.998028], [8.70294, 5.950939, 16.49233], [7.170271, 3.670265, 17.234855], [8.815842, 1.431048, 17.852004], [7.175306, -0.761515, 18.660875], [8.83715, 4.376762, 19.404311], [7.195378, 2.140334, 20.089382], [8.86396, -0.082523, 20.820569], [7.321287, 6.417249, 0.438438], [8.982882, 4.21992, 1.154039], [7.336192, 1.973614, 1.829987], [9.000437, 7.107625, 2.629886], [7.360406, 4.930492, 3.459645], [9.015391, 2.671363, 3.936598], [7.353703, 0.372199, 4.7602], [8.949166, 3.124447, 15.078201], [7.254755, 0.779011, 15.384575], [9.227273, 5.581364, 13.802602], [7.40963, 3.171574, 12.936346], [8.995656, 0.908256, 12.603361], [7.487822, 6.098571, 11.538649], [9.144619, 3.876933, 10.833424], [7.464313, 1.634936, 10.225153], [9.132521, -0.585917, 9.419505], [7.473808, 4.630784, 8.571565], [9.113293, 2.359647, 8.033483], [7.465357, 0.124856, 7.360914], [9.067956, 5.479499, 5.993474], [7.418248, 3.157002, 6.01133], [1.519358, -0.734554, 13.984108]]}}, {"cell": "Σ5(210) tilt boundary with one Cl", "site": "interstitial, with the grains slid, 6 neighbours at 2.42–2.61 Å and the next at 3.19", "energy_from_the_grain_eV": -1.501, "k_mesh": [3, 5, 2], "energy_eV": -836392.2595433966, "stress_GPa": [[0.0257, -0.0145, -0.258], [-0.0145, -0.3878, 0.3912], [-0.258, 0.3912, -2.6111]], "total_site_moment_bohr_magnetons": 0.0, "start_made_by": "relaxation in the learned potential PET-OMat", "start_angstrom": {"symbols": ["Ta", "Ta", "Ta", "Ta", "Ta", "Ta", "Ta", "Ta", "Ta", "Ta", "Ta", "Ta", "Ta", "Ta", "Ta", "Ta", "Ta", "Ta", "Ta", "Ta", "Ta", "Ta", "Ta", "Ta", "Ta", "Ta", "Ta", "Ta", "Ta", "Ta", "Ta", "Ta", "Ta", "Ta", "Ta", "Ta", "Ta", "Ta", "Ta", "Ta", "Ta", "Ta", "Ta", "Ta", "Ta", "Ta", "Ta", "Ta", "Ta", "Ta", "Ta", "Ta", "Ta", "Ta", "Ta", "Ta", "Ta", "Ta", "Ta", "Ta", "Ta", "Ta", "Ta", "Ta", "Ta", "Ta", "Ta", "Ta", "Ta", "Ta", "Ta", "Ta", "Ta", "Ta", "Ta", "Ta", "Ta", "Ta", "Ta", "Ta", "Ta", "Ta", "Ta", "Ta", "Cl"], "cell": [[9.9156, 0.0, 0.0], [0.0, 7.390652, 0.0], [-0.110173, -1.354953, 21.16825]], "positions": [[1.686274, 5.726137, 16.324837], [0.664013, 3.254263, 17.344945], [2.303501, 0.926141, 17.700611], [0.548071, -1.218935, 18.766222], [2.192069, 3.900347, 19.500382], [0.546926, 1.66952, 20.088983], [2.188655, -0.520291, 20.892342], [0.630343, 5.966891, 0.485998], [2.288535, 3.759557, 1.19048], [0.615039, 1.545645, 1.910494], [2.270279, 6.677486, 2.675439], [0.640619, 4.521806, 3.46267], [2.252213, 2.240537, 4.068543], [0.506406, 0.009716, 4.821471], [2.522209, 3.104914, 15.191778], [0.876652, 0.813631, 14.93626], [2.629427, 6.096822, 13.820621], [0.99313, 3.870122, 13.109005], [2.643403, 1.587826, 12.528996], [0.995724, 6.774206, 11.697626], [2.6434, 4.560497, 10.894027], [1.02302, 2.296683, 10.322614], [2.747002, 0.052113, 9.547135], [0.896918, 5.249377, 8.512685], [2.587256, 2.918189, 8.214455], [1.660382, 0.447066, 7.183911], [2.373352, 5.310636, 5.870959], [0.706601, 3.045619, 6.091661], [4.472994, 5.588118, 16.084743], [3.948378, 3.259587, 17.343733], [5.488591, 0.970277, 17.830226], [3.771239, -1.252267, 18.732292], [5.495267, 3.880928, 19.487592], [3.848185, 1.654844, 20.099422], [5.491631, -0.526358, 20.867734], [3.942194, 5.970577, 0.483146], [5.598357, 3.759657, 1.185493], [3.930011, 1.544392, 1.914186], [5.576507, 6.678362, 2.67031], [3.948827, 4.521423, 3.464933], [5.558976, 2.240555, 4.069277], [3.812121, 0.009963, 4.820214], [5.826744, 3.006793, 15.171379], [4.07051, 0.83254, 14.903492], [5.991274, 6.038773, 13.854761], [4.296375, 3.88541, 13.156782], [5.938983, 1.569796, 12.537942], [4.316383, 6.768932, 11.719997], [5.940892, 4.558255, 10.906536], [4.330971, 2.29706, 10.334417], [6.049703, 0.050809, 9.553881], [4.207481, 5.247455, 8.521487], [5.886849, 2.91386, 8.21285], [4.964317, 0.443488, 7.185289], [5.676823, 5.309739, 5.87254], [4.008779, 3.042089, 6.090867], [8.802168, 5.638648, 16.53467], [7.258016, 3.216077, 17.338326], [8.975526, 0.985959, 17.750779], [7.100932, -1.289127, 18.743742], [8.799161, 3.9075, 19.458916], [7.167021, 1.650004, 20.076181], [8.779306, -0.522476, 20.883563], [7.247598, 5.970505, 0.47501], [8.893056, 3.760429, 1.180698], [7.229501, 1.546486, 1.910549], [8.878824, 6.678472, 2.671307], [7.25233, 4.521831, 3.462424], [8.864741, 2.240443, 4.0701], [7.116969, 0.008406, 4.819135], [9.153506, 3.144648, 15.195575], [7.658297, 0.870166, 14.769965], [9.331645, 6.078332, 13.858044], [7.600393, 3.851822, 13.122031], [9.263817, 1.582922, 12.505018], [7.609285, 6.769227, 11.734969], [9.245398, 4.563432, 10.890384], [7.628345, 2.298103, 10.326036], [9.346115, 0.0496, 9.541864], [7.502414, 5.246724, 8.517667], [9.191326, 2.918934, 8.210344], [8.263638, 0.447846, 7.182963], [8.982012, 5.310237, 5.871031], [7.314783, 3.045504, 6.090205], [6.587501, -0.656303, 16.309395]]}, "relaxed_by_dft_angstrom": {"symbols": ["Ta", "Ta", "Ta", "Ta", "Ta", "Ta", "Ta", "Ta", "Ta", "Ta", "Ta", "Ta", "Ta", "Ta", "Ta", "Ta", "Ta", "Ta", "Ta", "Ta", "Ta", "Ta", "Ta", "Ta", "Ta", "Ta", "Ta", "Ta", "Ta", "Ta", "Ta", "Ta", "Ta", "Ta", "Ta", "Ta", "Ta", "Ta", "Ta", "Ta", "Ta", "Ta", "Ta", "Ta", "Ta", "Ta", "Ta", "Ta", "Ta", "Ta", "Ta", "Ta", "Ta", "Ta", "Ta", "Ta", "Ta", "Ta", "Ta", "Ta", "Ta", "Ta", "Ta", "Ta", "Ta", "Ta", "Ta", "Ta", "Ta", "Ta", "Ta", "Ta", "Ta", "Ta", "Ta", "Ta", "Ta", "Ta", "Ta", "Ta", "Ta", "Ta", "Ta", "Ta", "Cl"], "cell": [[9.9156, 0.0, 0.0], [0.0, 7.390652, 0.0], [-0.110173, -1.354953, 21.16825]], "positions": [[1.580285, 5.720314, 16.298402], [0.671301, 3.231399, 17.388391], [2.299327, 0.932515, 17.683942], [0.539843, -1.231186, 18.778899], [2.20345, 3.888217, 19.504557], [0.556652, 1.6602, 20.081701], [2.185042, -0.516222, 20.909617], [0.636393, 5.968688, 0.475058], [2.298935, 3.77287, 1.194501], [0.631403, 1.558536, 1.892827], [2.287213, 6.694009, 2.66129], [0.653448, 4.53326, 3.468403], [2.27278, 2.281909, 4.02038], [0.544252, 0.019753, 4.809259], [2.512678, 3.214287, 15.215086], [0.882632, 0.908096, 14.937454], [2.637053, 6.098054, 13.812436], [0.981243, 3.838286, 13.095233], [2.634309, 1.586573, 12.537286], [1.00462, 6.758131, 11.677865], [2.646737, 4.554684, 10.895321], [1.015066, 2.279298, 10.331957], [2.740909, 0.028846, 9.54981], [0.923284, 5.229494, 8.507055], [2.591602, 2.90944, 8.259364], [1.600472, 0.439212, 7.19994], [2.375874, 5.255105, 5.864973], [0.722235, 2.928041, 6.102916], [4.366332, 5.634591, 16.08036], [4.001193, 3.256366, 17.360097], [5.467664, 0.935886, 17.836768], [3.747197, -1.249373, 18.749121], [5.481849, 3.8827, 19.533765], [3.838321, 1.652527, 20.120918], [5.493142, -0.523139, 20.885055], [3.955823, 5.976159, 0.489288], [5.615241, 3.764958, 1.195545], [3.944013, 1.553152, 1.898513], [5.593396, 6.694057, 2.655738], [3.963307, 4.534859, 3.475285], [5.585352, 2.280337, 4.026823], [3.843222, 0.021006, 4.808688], [5.892478, 3.175222, 15.166075], [4.106026, 0.922389, 14.916156], [6.016009, 6.035658, 13.849902], [4.289847, 3.85433, 13.123153], [5.93886, 1.560862, 12.534599], [4.316491, 6.755104, 11.707034], [5.936692, 4.559954, 10.889844], [4.328448, 2.290135, 10.35194], [6.028813, 0.024126, 9.551309], [4.220234, 5.232844, 8.509488], [5.875847, 2.912632, 8.248592], [4.931725, 0.43997, 7.180479], [5.686381, 5.256822, 5.869959], [4.021196, 2.936588, 6.095801], [8.712823, 5.652405, 16.508229], [7.210931, 3.190585, 17.439552], [8.988342, 0.947329, 17.693444], [7.082975, -1.301768, 18.750847], [8.807572, 3.90267, 19.477187], [7.168562, 1.636579, 20.085294], [8.791596, -0.526308, 20.891901], [7.261422, 5.969239, 0.478585], [8.904887, 3.7705, 1.183855], [7.25081, 1.5578, 1.89529], [8.895954, 6.69147, 2.65712], [7.271637, 4.534566, 3.4736], [8.886243, 2.279256, 4.023766], [7.155517, 0.014439, 4.804512], [9.09132, 3.247147, 15.247486], [7.635851, 0.915731, 14.773156], [9.348215, 6.091288, 13.846226], [7.618693, 3.837626, 13.05637], [9.26914, 1.578991, 12.497778], [7.6164, 6.758821, 11.711143], [9.248748, 4.560896, 10.87344], [7.61623, 2.276677, 10.332645], [9.335715, 0.013652, 9.538083], [7.516262, 5.233313, 8.506922], [9.193558, 2.912562, 8.255561], [8.206155, 0.445886, 7.190803], [8.993082, 5.257564, 5.870216], [7.336358, 2.935213, 6.103733], [6.535272, -0.610733, 16.300597]]}}, {"cell": "Σ5(210) tilt boundary with one Cl", "site": "in place of one Ta, 0.7 Å from site 3, with like sites only 2.63 Å apart, 6 neighbours at 2.55–2.66 Å and the next at 3.47", "energy_from_the_grain_eV": -1.233, "k_mesh": [3, 5, 2], "energy_eV": -826447.9425071423, "stress_GPa": [[0.8675, 0.0089, -0.223], [0.0089, 0.8991, 0.4436], [-0.223, 0.4436, 1.4142]], "total_site_moment_bohr_magnetons": 0.0, "start_made_by": "relaxation in the learned potential PET-OMat", "start_angstrom": {"symbols": ["Ta", "Ta", "Ta", "Ta", "Ta", "Ta", "Ta", "Ta", "Ta", "Ta", "Ta", "Ta", "Ta", "Ta", "Ta", "Ta", "Ta", "Ta", "Ta", "Ta", "Ta", "Ta", "Ta", "Ta", "Ta", "Ta", "Ta", "Ta", "Ta", "Ta", "Ta", "Ta", "Ta", "Ta", "Ta", "Ta", "Ta", "Ta", "Ta", "Ta", "Ta", "Ta", "Ta", "Ta", "Ta", "Ta", "Ta", "Ta", "Ta", "Ta", "Ta", "Ta", "Ta", "Ta", "Ta", "Ta", "Ta", "Ta", "Ta", "Ta", "Ta", "Ta", "Ta", "Ta", "Ta", "Ta", "Ta", "Ta", "Ta", "Cl", "Ta", "Ta", "Ta", "Ta", "Ta", "Ta", "Ta", "Ta", "Ta", "Ta", "Ta", "Ta", "Ta", "Ta"], "cell": [[9.9156, 0.0, 0.0], [0.0, 7.390652, 0.0], [-0.110173, -1.354953, 21.16825]], "positions": [[2.348386, 5.773775, 16.459833], [0.713953, 3.499147, 17.219004], [2.367484, 1.237634, 17.742576], [0.705355, -0.924199, 18.574037], [2.354373, 4.212288, 19.376103], [0.698148, 1.983552, 20.070926], [2.351364, -0.208118, 20.784647], [0.789525, 6.287974, 0.418086], [2.456318, 4.091383, 1.147459], [0.780657, 1.854013, 1.841561], [2.447642, 6.987315, 2.573478], [0.769247, 4.829805, 3.479814], [2.443513, 2.591171, 3.968821], [0.917413, 0.273669, 4.719506], [2.397898, 2.847743, 15.159126], [0.739221, 0.520681, 15.193597], [2.460537, 5.741706, 13.828348], [0.775635, 3.450204, 13.091646], [2.423288, 1.165329, 12.595813], [0.777581, 6.360265, 11.686911], [2.438017, 4.110008, 10.943042], [0.778155, 1.851479, 10.275942], [2.440918, -0.381782, 9.50141], [0.797344, 4.813992, 8.638007], [2.44544, 2.542817, 8.114516], [0.807325, 0.260698, 7.369829], [2.443876, 5.446989, 6.142602], [0.782549, 3.133359, 6.045473], [5.656022, 5.775195, 16.458577], [4.017349, 3.500421, 17.218849], [5.673521, 1.238952, 17.741638], [4.013419, -0.923981, 18.574028], [5.663683, 4.212756, 19.371171], [4.0097, 1.984193, 20.070342], [5.650468, -0.223263, 20.789598], [4.125629, 6.288938, 0.417038], [5.747762, 4.09625, 1.161943], [4.121639, 1.854775, 1.839382], [5.772589, 7.01991, 2.651333], [4.129188, 4.831463, 3.479408], [5.773387, 2.494321, 3.997776], [3.948231, 0.271991, 4.711196], [5.703268, 2.856193, 15.158351], [4.048043, 0.520771, 15.193217], [5.765365, 5.749973, 13.821674], [4.084672, 3.449747, 13.090736], [5.736804, 1.171577, 12.589755], [4.093535, 6.360123, 11.68638], [5.744508, 4.118516, 10.927895], [4.098098, 1.850718, 10.275358], [5.772523, -0.356775, 9.428482], [4.083374, 4.812743, 8.638134], [5.753997, 2.552417, 8.101718], [4.106357, 0.258555, 7.364506], [5.643652, 5.493609, 6.15992], [4.105204, 3.126721, 6.04499], [8.957274, 5.774865, 16.458089], [7.323442, 3.499435, 17.221579], [8.976657, 1.238668, 17.741607], [7.317345, -0.924494, 18.57689], [8.961434, 4.212568, 19.371137], [7.312064, 1.982072, 20.070734], [8.96777, -0.224043, 20.79033], [7.416613, 6.296045, 0.459416], [9.080607, 4.095102, 1.162814], [7.410207, 1.900898, 1.804225], [9.043643, 7.018302, 2.657607], [7.41059, 4.709773, 3.423912], [9.028584, 2.485929, 4.003184], [7.369624, -0.490102, 4.836265], [9.007398, 2.855403, 15.158372], [7.351157, 0.527168, 15.194797], [9.068279, 5.748553, 13.82199], [7.387969, 3.458346, 13.088927], [9.02562, 1.171538, 12.590161], [7.392729, 6.36396, 11.660578], [9.047196, 4.118924, 10.928534], [7.396278, 1.867097, 10.259439], [9.024086, -0.355719, 9.431344], [7.397515, 4.864741, 8.623144], [9.054139, 2.55428, 8.100519], [7.420365, 0.437511, 7.208552], [9.157222, 5.497353, 6.151453], [7.40044, 3.349339, 6.097291]]}, "relaxed_by_dft_angstrom": {"symbols": ["Ta", "Ta", "Ta", "Ta", "Ta", "Ta", "Ta", "Ta", "Ta", "Ta", "Ta", "Ta", "Ta", "Ta", "Ta", "Ta", "Ta", "Ta", "Ta", "Ta", "Ta", "Ta", "Ta", "Ta", "Ta", "Ta", "Ta", "Ta", "Ta", "Ta", "Ta", "Ta", "Ta", "Ta", "Ta", "Ta", "Ta", "Ta", "Ta", "Ta", "Ta", "Ta", "Ta", "Ta", "Ta", "Ta", "Ta", "Ta", "Ta", "Ta", "Ta", "Ta", "Ta", "Ta", "Ta", "Ta", "Ta", "Ta", "Ta", "Ta", "Ta", "Ta", "Ta", "Ta", "Ta", "Ta", "Ta", "Ta", "Ta", "Cl", "Ta", "Ta", "Ta", "Ta", "Ta", "Ta", "Ta", "Ta", "Ta", "Ta", "Ta", "Ta", "Ta", "Ta"], "cell": [[9.9156, 0.0, 0.0], [0.0, 7.390652, 0.0], [-0.110173, -1.354953, 21.16825]], "positions": [[2.367481, 5.776398, 16.474561], [0.722254, 3.499537, 17.218168], [2.373607, 1.237217, 17.736689], [0.717636, -0.928691, 18.587819], [2.364617, 4.199154, 19.385082], [0.700672, 1.978556, 20.072539], [2.361746, -0.209774, 20.793058], [0.801443, 6.292719, 0.426316], [2.465894, 4.097151, 1.152778], [0.777257, 1.843806, 1.837393], [2.461333, 6.999456, 2.589359], [0.764906, 4.858763, 3.483521], [2.456735, 2.648902, 3.918385], [0.983665, 0.33545, 4.756743], [2.39408, 2.839385, 15.159071], [0.742705, 0.513001, 15.151843], [2.421916, 5.714522, 13.841946], [0.759771, 3.433833, 13.089685], [2.414144, 1.163677, 12.581325], [0.760241, 6.363475, 11.711736], [2.422691, 4.12281, 10.934855], [0.77064, 1.862788, 10.27205], [2.426987, -0.381008, 9.525212], [0.791991, 4.81471, 8.623067], [2.433257, 2.52222, 8.095624], [0.744005, 0.2285, 7.388364], [2.44387, 5.418027, 6.094085], [0.774238, 3.086649, 6.019538], [5.675658, 5.777698, 16.476635], [4.025917, 3.498949, 17.218798], [5.680432, 1.237442, 17.735234], [4.02092, -0.928715, 18.587374], [5.673941, 4.210352, 19.377029], [4.025576, 1.978719, 20.071665], [5.658438, -0.222013, 20.791464], [4.1344, 6.293535, 0.425363], [5.762523, 4.101159, 1.150087], [4.151408, 1.844949, 1.83683], [5.776826, 7.01498, 2.69065], [4.150032, 4.859532, 3.481521], [5.798163, 2.525595, 3.987391], [3.938625, 0.336315, 4.749933], [5.701853, 2.842751, 15.156728], [4.045649, 0.51304, 15.152588], [5.726565, 5.72057, 13.839196], [4.067674, 3.434718, 13.089985], [5.720808, 1.169914, 12.582277], [4.078026, 6.363838, 11.711511], [5.728101, 4.131232, 10.926974], [4.078752, 1.863212, 10.271699], [5.762878, -0.345759, 9.466381], [4.070155, 4.815466, 8.622372], [5.731359, 2.560731, 8.126241], [4.120351, 0.228253, 7.383894], [5.669072, 5.491263, 6.100899], [4.115032, 3.085843, 6.019628], [8.974429, 5.778735, 16.477306], [7.332119, 3.498665, 17.221169], [8.983314, 1.237809, 17.73553], [7.326569, -0.930365, 18.589863], [8.971955, 4.21061, 19.376563], [7.32147, 1.985742, 20.068597], [8.980621, -0.221934, 20.792039], [7.42648, 6.305729, 0.474635], [9.08591, 4.099492, 1.152061], [7.422271, 1.900578, 1.80586], [9.062749, 7.01398, 2.694592], [7.416621, 4.718289, 3.427629], [9.028985, 2.516621, 3.989768], [7.41314, -0.450394, 4.784607], [9.00202, 2.84222, 15.156336], [7.35182, 0.515346, 15.147994], [9.03332, 5.718654, 13.840374], [7.371742, 3.44149, 13.087352], [9.022596, 1.169315, 12.581809], [7.377156, 6.369942, 11.692733], [9.032913, 4.131099, 10.927182], [7.38276, 1.877608, 10.265874], [9.005411, -0.346146, 9.466739], [7.389179, 4.883824, 8.582363], [9.051367, 2.55915, 8.126058], [7.388684, 0.435449, 7.180329], [9.13285, 5.491615, 6.099271], [7.402032, 3.285294, 6.122603]]}}], "run_times": ["r²SCAN equation of state in the DFT code (1 atoms): 13 s on 16 vCPUs (Intel Xeon).", "vibrations with the learned potential PET-OMat (128 atoms): 99 s on 16 vCPUs (AMD EPYC).", "search for sites, and vibrations, with the learned potential PET-OMat, 4 runs (80 to 128 atoms): 141 to 213 s each on 16 vCPUs (Intel Xeon).", "r²SCAN relaxation, 15 runs (80 to 129 atoms): 41 to 3,558 s each on 16 vCPUs (AMD EPYC, Intel Xeon).", "search for the boundary's structure with the learned potential PET-OMat, 3 runs (80 to 108 atoms): 35 to 61 s each on 16 vCPUs (AMD EPYC)."]}